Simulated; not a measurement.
{"material": "As in W at 550 K", "family": "solutes at the grain boundaries of liners, plugs and other chip metals", "design": {"metal": "W", "solute": "As", "kelvin": 550}, "subject": "A solute's segregation to high-angle grain boundaries of a metal", "method": "The DFT code: r²SCAN with PAW at 420 eV and Gaussian smearing of 0.2 eV, extrapolated to none, with spin where the host is Co, and a starting spin on solutes that may keep one. One solute lies in a crystal of 96 to 128 atoms, or at one of three high-angle boundaries in a periodic bicrystal of 80 to 112. The learned potential PET-OMat (or PET-MAD, for Ti, and for O and F in Co, Mo and W) picks up to four sites at each, and DFT relaxes them. The boundaries' widths, the harmonic vibrations and the thermal expansion come from such a potential. White and Coghlan's isotherm combines the sites. Each energy is corrected, from DFT's stress, for the strain that the cell would release if the grain could swell or the boundary widen. The boundary's stiffness is the potential's.", "check_against_measurements": {"summary": "No usable free energy of one solute was found measured in any of these metals, so the checks are on others. On fourteen pairs in Cu, Ni, Al, Pt and Nb, the change between two solutes was 0.28 eV off, against 0.46 for predicting no change, and on ten in Fe it was 0.55 against 0.35, mostly since P and S were 1.1 and 0.7 eV too strong, with nearly every large change in the right direction. The measured values were about 0.6 of ours, so the error grows with the strength. Four pairs in hcp metals were checked, which is too few for a verdict. Ca and Y in Mg (−0.37 and −0.25 eV) were near the −0.32 and −0.27 that we derived from single boundaries' profiles (Mouhib 2024, whose own value from the peak is about −0.16, and Robson 2016). Co and Cr in Zr were too strong by 1.2 and 0.5 eV, against tracer diffusion's −0.07 and 0 (Corvalán Moya 2007), and the cause is unchecked. In an as-grown Ru film, which needn't be at equilibrium, one impurity that segregates in our calculation wasn't enriched at the boundaries (Wang and co-workers). Nothing checks the deepest site or the added volume, and the clean boundaries' energies, which the reports print, failed a check against hot metals, by threefold in W and Mo.", "properties": {"free energy of segregation to the boundaries": {"bar": "unchecked", "least_change_taken_as_resolved": "0.7 eV"}}, "failed": {"a clean boundary's energy": "an error in a change of 0.60 in the logarithm, against a bar of 0.30 and 0.50 for predicting no change"}}, "limits": "Three ordered boundaries stand for a polycrystal's. The sites fill independently, so solutes neither attract nor repel one another, beyond their own images 5 to 10 Å away. Whether the solute would dissolve or precipitate isn't tested. A site is set aside if the boundary rebuilds around it and stays so without the solute. In the small cell one grain can slide about 1 Å towards a solute. Such sites are kept, and their number is rough. A solute with no preference comes out near −0.05 eV, since the sites that are counted can make several monolayers. The boundaries in Ti, hcp Co and Au include twins or other boundaries of low energy, since some that are more general rebuild in the potential. r²SCAN in the DFT code gives hcp Co a fault of −75 mJ/m², against a measured 27 (Korner 1983), and magnetises Pd, which is held nonmagnetic here. The causes are unchecked. A solute with spin starts from one state in each cell, and no lower one is sought. In test cells of non-magnetic metals, of which only Cu's had a grain boundary, other starts lowered none by more than 0.13 eV, except Co in Au (0.7 eV). At the twist boundaries of Ti and hcp Co, the k-mesh lacks some of the cell's symmetry along its long axis, which the DFT code may warn of. The effect wasn't measured.", "values": [{"property": "volume that one dissolved atom adds", "value": -1.193, "unit": "Å³"}, {"property": "free energy of segregation to the boundaries", "value": -1.904, "unit": "eV"}, {"property": "segregation energy at the deepest site that was calculated", "value": -2.464, "unit": "eV"}], "free_energy_of_segregation_eV_by_kelvin": {"400": -1.964, "500": -1.922, "600": -1.888, "700": -1.862, "800": -1.839, "900": -1.816}, "report": "W is bcc here, with a = 3.169 Å and a bulk modulus of 320 GPa.\nIn the grain, As (in place of one W, 14 neighbours at 2.76–3.17 Å and the next at 4.48) changes the volume by -1.19 Å³, or -7% of one W atom's. The learned potential PET-OMat relaxed that cell, and r²SCAN relaxed it further.\nThe energy to move one As from the grain to each site, without vibrations, so that a negative one attracts it. The learned potential PET-OMat picked and first relaxed these sites, and r²SCAN in the DFT code relaxed them further wherever its forces asked for that. A site's number names a place in that clean boundary, and is the same for every solute in this metal. Its count can take in other sites that are nearly alike.\n  Σ3(111) tilt, clean 2.58 J/m² at 0 K:\n    -1.76 eV, counted as 5.7 sites/nm² (interstitial, 11 neighbours at 2.32–2.89 Å and the next at 3.96)\n    -1.65 eV, counted as 11.5 sites/nm² (in place of one W, 0.1 Å from site 1, with like sites only 2.49 Å apart, 11 neighbours at 2.44–3.00 Å and the next at 4.21)\n  Σ5(310) tilt, clean 2.38 J/m² at 0 K:\n    -1.62 eV, counted as 12.6 sites/nm² (in place of one W, 0.2 Å from site 1, with like sites only 2.57 Å apart, 6 neighbours at 2.53–2.74 Å and the next at 3.04)\n    -1.33 eV, counted as 6.3 sites/nm² (interstitial, 8 neighbours at 2.42–2.58 Å and the next at 3.31)\n    -1.30 eV, counted as 6.3 sites/nm² (in place of one W, 0.5 Å from site 2, 8 neighbours at 2.62–3.00 Å and the next at 3.22)\n  Σ5(210) tilt, clean 2.93 J/m² at 0 K:\n    -2.46 eV, counted as 4.5 sites/nm² (interstitial, 10 neighbours at 2.48–3.16 Å and the next at 3.98)\n    -2.34 eV, counted as 4.5 sites/nm² (in place of one W, 0.2 Å from site 1, 12 neighbours at 2.59–3.53 Å and the next at 3.99)\n    -2.15 eV, counted as 4.5 sites/nm² (in place of one W, 0.2 Å from site 4, 12 neighbours at 2.55–3.31 Å and the next at 4.05)\n    Sites set aside, since the metal stayed rebuilt in the potential once the solute was gone: 3.\nTo the three boundaries together, at 550 K and a quarter of a monolayer, the free energy of segregation is -1.90 eV. It would be -2.12 without the vibrations and thermal expansion, which are the learned potential's, on the structures that it relaxed.", "cells": [{"cell": "clean grain", "k_mesh": [6, 6, 6], "energy_eV": -1330853.9643856292, "stress_GPa": [[0.0317, 0.0, -0.0], [0.0, 0.0317, 0.0], [-0.0, 0.0, 0.0317]], "total_site_moment_bohr_magnetons": 0.0, "start_made_by": "the ideal lattice", "start_angstrom": {"symbols": ["W", "W", "W", "W", "W", "W", "W", "W", "W", "W", "W", "W", "W", "W", "W", "W", "W", "W", "W", "W", "W", "W", "W", "W", "W", "W", "W", "W", "W", "W", "W", "W", "W", "W", "W", "W", "W", "W", "W", "W", "W", "W", "W", "W", "W", "W", "W", "W", "W", "W", "W", "W", "W", "W", "W", "W", "W", "W", "W", "W", "W", "W", "W", "W", "W", "W", "W", "W", "W", "W", "W", "W", "W", "W", "W", "W", "W", "W", "W", "W", "W", "W", "W", "W", "W", "W", "W", "W", "W", "W", "W", "W", "W", "W", "W", "W", "W", "W", "W", "W", "W", "W", "W", "W", "W", "W", "W", "W", "W", "W", "W", "W", "W", "W", "W", "W", "W", "W", "W", "W", "W", "W", "W", "W", "W", "W", "W", "W"], "cell": [[12.6752, 0.0, 0.0], [0.0, 12.6752, 0.0], [0.0, 0.0, 12.6752]], "positions": [[0.0, 0.0, 0.0], [1.5844, 1.5844, 1.5844], [0.0, 0.0, 3.1688], [1.5844, 1.5844, 4.7532], [0.0, 0.0, 6.3376], [1.5844, 1.5844, 7.922], [0.0, 0.0, 9.5064], [1.5844, 1.5844, 11.0908], [0.0, 3.1688, 0.0], [1.5844, 4.7532, 1.5844], [0.0, 3.1688, 3.1688], [1.5844, 4.7532, 4.7532], [0.0, 3.1688, 6.3376], [1.5844, 4.7532, 7.922], [0.0, 3.1688, 9.5064], [1.5844, 4.7532, 11.0908], [0.0, 6.3376, 0.0], [1.5844, 7.922, 1.5844], [0.0, 6.3376, 3.1688], [1.5844, 7.922, 4.7532], [0.0, 6.3376, 6.3376], [1.5844, 7.922, 7.922], [0.0, 6.3376, 9.5064], [1.5844, 7.922, 11.0908], [0.0, 9.5064, 0.0], [1.5844, 11.0908, 1.5844], [0.0, 9.5064, 3.1688], [1.5844, 11.0908, 4.7532], [0.0, 9.5064, 6.3376], [1.5844, 11.0908, 7.922], [0.0, 9.5064, 9.5064], [1.5844, 11.0908, 11.0908], [3.1688, 0.0, 0.0], [4.7532, 1.5844, 1.5844], [3.1688, 0.0, 3.1688], [4.7532, 1.5844, 4.7532], [3.1688, 0.0, 6.3376], [4.7532, 1.5844, 7.922], [3.1688, 0.0, 9.5064], [4.7532, 1.5844, 11.0908], [3.1688, 3.1688, 0.0], [4.7532, 4.7532, 1.5844], [3.1688, 3.1688, 3.1688], [4.7532, 4.7532, 4.7532], [3.1688, 3.1688, 6.3376], [4.7532, 4.7532, 7.922], [3.1688, 3.1688, 9.5064], [4.7532, 4.7532, 11.0908], [3.1688, 6.3376, 0.0], [4.7532, 7.922, 1.5844], [3.1688, 6.3376, 3.1688], [4.7532, 7.922, 4.7532], [3.1688, 6.3376, 6.3376], [4.7532, 7.922, 7.922], [3.1688, 6.3376, 9.5064], [4.7532, 7.922, 11.0908], [3.1688, 9.5064, 0.0], [4.7532, 11.0908, 1.5844], [3.1688, 9.5064, 3.1688], [4.7532, 11.0908, 4.7532], [3.1688, 9.5064, 6.3376], [4.7532, 11.0908, 7.922], [3.1688, 9.5064, 9.5064], [4.7532, 11.0908, 11.0908], [6.3376, 0.0, 0.0], [7.922, 1.5844, 1.5844], [6.3376, 0.0, 3.1688], [7.922, 1.5844, 4.7532], [6.3376, 0.0, 6.3376], [7.922, 1.5844, 7.922], [6.3376, 0.0, 9.5064], [7.922, 1.5844, 11.0908], [6.3376, 3.1688, 0.0], [7.922, 4.7532, 1.5844], [6.3376, 3.1688, 3.1688], [7.922, 4.7532, 4.7532], [6.3376, 3.1688, 6.3376], [7.922, 4.7532, 7.922], [6.3376, 3.1688, 9.5064], [7.922, 4.7532, 11.0908], [6.3376, 6.3376, 0.0], [7.922, 7.922, 1.5844], [6.3376, 6.3376, 3.1688], [7.922, 7.922, 4.7532], [6.3376, 6.3376, 6.3376], [7.922, 7.922, 7.922], [6.3376, 6.3376, 9.5064], [7.922, 7.922, 11.0908], [6.3376, 9.5064, 0.0], [7.922, 11.0908, 1.5844], [6.3376, 9.5064, 3.1688], [7.922, 11.0908, 4.7532], [6.3376, 9.5064, 6.3376], [7.922, 11.0908, 7.922], [6.3376, 9.5064, 9.5064], [7.922, 11.0908, 11.0908], [9.5064, 0.0, 0.0], [11.0908, 1.5844, 1.5844], [9.5064, 0.0, 3.1688], [11.0908, 1.5844, 4.7532], [9.5064, 0.0, 6.3376], [11.0908, 1.5844, 7.922], [9.5064, 0.0, 9.5064], [11.0908, 1.5844, 11.0908], [9.5064, 3.1688, 0.0], [11.0908, 4.7532, 1.5844], [9.5064, 3.1688, 3.1688], [11.0908, 4.7532, 4.7532], [9.5064, 3.1688, 6.3376], [11.0908, 4.7532, 7.922], [9.5064, 3.1688, 9.5064], [11.0908, 4.7532, 11.0908], [9.5064, 6.3376, 0.0], [11.0908, 7.922, 1.5844], [9.5064, 6.3376, 3.1688], [11.0908, 7.922, 4.7532], [9.5064, 6.3376, 6.3376], [11.0908, 7.922, 7.922], [9.5064, 6.3376, 9.5064], [11.0908, 7.922, 11.0908], [9.5064, 9.5064, 0.0], [11.0908, 11.0908, 1.5844], [9.5064, 9.5064, 3.1688], [11.0908, 11.0908, 4.7532], [9.5064, 9.5064, 6.3376], [11.0908, 11.0908, 7.922], [9.5064, 9.5064, 9.5064], [11.0908, 11.0908, 11.0908]]}, "relaxed_by_dft_angstrom": {"symbols": ["W", "W", "W", "W", "W", "W", "W", "W", "W", "W", "W", "W", "W", "W", "W", "W", "W", "W", "W", "W", "W", "W", "W", "W", "W", "W", "W", "W", "W", "W", "W", "W", "W", "W", "W", "W", "W", "W", "W", "W", "W", "W", "W", "W", "W", "W", "W", "W", "W", "W", "W", "W", "W", "W", "W", "W", "W", "W", "W", "W", "W", "W", "W", "W", "W", "W", "W", "W", "W", "W", "W", "W", "W", "W", "W", "W", "W", "W", "W", "W", "W", "W", "W", "W", "W", "W", "W", "W", "W", "W", "W", "W", "W", "W", "W", "W", "W", "W", "W", "W", "W", "W", "W", "W", "W", "W", "W", "W", "W", "W", "W", "W", "W", "W", "W", "W", "W", "W", "W", "W", "W", "W", "W", "W", "W", "W", "W", "W"], "cell": [[12.6752, 0.0, 0.0], [0.0, 12.6752, 0.0], [0.0, 0.0, 12.6752]], "positions": [[-0.0, -0.0, -0.0], [1.5844, 1.5844, 1.5844], [-0.0, -0.0, 3.1688], [1.5844, 1.5844, 4.7532], [-0.0, -0.0, 6.3376], [1.5844, 1.5844, 7.922], [-0.0, -0.0, 9.5064], [1.5844, 1.5844, 11.0908], [-0.0, 3.1688, -0.0], [1.5844, 4.7532, 1.5844], [-0.0, 3.1688, 3.1688], [1.5844, 4.7532, 4.7532], [-0.0, 3.1688, 6.3376], [1.5844, 4.7532, 7.922], [-0.0, 3.1688, 9.5064], [1.5844, 4.7532, 11.0908], [-0.0, 6.3376, -0.0], [1.5844, 7.922, 1.5844], [-0.0, 6.3376, 3.1688], [1.5844, 7.922, 4.7532], [-0.0, 6.3376, 6.3376], [1.5844, 7.922, 7.922], [-0.0, 6.3376, 9.5064], [1.5844, 7.922, 11.0908], [-0.0, 9.5064, -0.0], [1.5844, 11.0908, 1.5844], [-0.0, 9.5064, 3.1688], [1.5844, 11.0908, 4.7532], [-0.0, 9.5064, 6.3376], [1.5844, 11.0908, 7.922], [-0.0, 9.5064, 9.5064], [1.5844, 11.0908, 11.0908], [3.1688, -0.0, -0.0], [4.7532, 1.5844, 1.5844], [3.1688, -0.0, 3.1688], [4.7532, 1.5844, 4.7532], [3.1688, -0.0, 6.3376], [4.7532, 1.5844, 7.922], [3.1688, -0.0, 9.5064], [4.7532, 1.5844, 11.0908], [3.1688, 3.1688, -0.0], [4.7532, 4.7532, 1.5844], [3.1688, 3.1688, 3.1688], [4.7532, 4.7532, 4.7532], [3.1688, 3.1688, 6.3376], [4.7532, 4.7532, 7.922], [3.1688, 3.1688, 9.5064], [4.7532, 4.7532, 11.0908], [3.1688, 6.3376, -0.0], [4.7532, 7.922, 1.5844], [3.1688, 6.3376, 3.1688], [4.7532, 7.922, 4.7532], [3.1688, 6.3376, 6.3376], [4.7532, 7.922, 7.922], [3.1688, 6.3376, 9.5064], [4.7532, 7.922, 11.0908], [3.1688, 9.5064, -0.0], [4.7532, 11.0908, 1.5844], [3.1688, 9.5064, 3.1688], [4.7532, 11.0908, 4.7532], [3.1688, 9.5064, 6.3376], [4.7532, 11.0908, 7.922], [3.1688, 9.5064, 9.5064], [4.7532, 11.0908, 11.0908], [6.3376, -0.0, -0.0], [7.922, 1.5844, 1.5844], [6.3376, -0.0, 3.1688], [7.922, 1.5844, 4.7532], [6.3376, -0.0, 6.3376], [7.922, 1.5844, 7.922], [6.3376, -0.0, 9.5064], [7.922, 1.5844, 11.0908], [6.3376, 3.1688, -0.0], [7.922, 4.7532, 1.5844], [6.3376, 3.1688, 3.1688], [7.922, 4.7532, 4.7532], [6.3376, 3.1688, 6.3376], [7.922, 4.7532, 7.922], [6.3376, 3.1688, 9.5064], [7.922, 4.7532, 11.0908], [6.3376, 6.3376, -0.0], [7.922, 7.922, 1.5844], [6.3376, 6.3376, 3.1688], [7.922, 7.922, 4.7532], [6.3376, 6.3376, 6.3376], [7.922, 7.922, 7.922], [6.3376, 6.3376, 9.5064], [7.922, 7.922, 11.0908], [6.3376, 9.5064, -0.0], [7.922, 11.0908, 1.5844], [6.3376, 9.5064, 3.1688], [7.922, 11.0908, 4.7532], [6.3376, 9.5064, 6.3376], [7.922, 11.0908, 7.922], [6.3376, 9.5064, 9.5064], [7.922, 11.0908, 11.0908], [9.5064, -0.0, -0.0], [11.0908, 1.5844, 1.5844], [9.5064, -0.0, 3.1688], [11.0908, 1.5844, 4.7532], [9.5064, -0.0, 6.3376], [11.0908, 1.5844, 7.922], [9.5064, -0.0, 9.5064], [11.0908, 1.5844, 11.0908], [9.5064, 3.1688, -0.0], [11.0908, 4.7532, 1.5844], [9.5064, 3.1688, 3.1688], [11.0908, 4.7532, 4.7532], [9.5064, 3.1688, 6.3376], [11.0908, 4.7532, 7.922], [9.5064, 3.1688, 9.5064], [11.0908, 4.7532, 11.0908], [9.5064, 6.3376, -0.0], [11.0908, 7.922, 1.5844], [9.5064, 6.3376, 3.1688], [11.0908, 7.922, 4.7532], [9.5064, 6.3376, 6.3376], [11.0908, 7.922, 7.922], [9.5064, 6.3376, 9.5064], [11.0908, 7.922, 11.0908], [9.5064, 9.5064, -0.0], [11.0908, 11.0908, 1.5844], [9.5064, 9.5064, 3.1688], [11.0908, 11.0908, 4.7532], [9.5064, 9.5064, 6.3376], [11.0908, 11.0908, 7.922], [9.5064, 9.5064, 9.5064], [11.0908, 11.0908, 11.0908]]}}, {"cell": "grain with one As", "site": "in place of one W, 14 neighbours at 2.76–3.17 Å and the next at 4.48", "energy_from_the_grain_eV": 0.0, "k_mesh": [6, 6, 6], "energy_eV": -1325319.5770614254, "stress_GPa": [[0.219, -0.0, 0.0], [-0.0, 0.219, -0.0], [0.0, -0.0, 0.219]], "total_site_moment_bohr_magnetons": 0.0, "start_made_by": "relaxation in the learned potential PET-OMat", "start_angstrom": {"symbols": ["As", "W", "W", "W", "W", "W", "W", "W", "W", "W", "W", "W", "W", "W", "W", "W", "W", "W", "W", "W", "W", "W", "W", "W", "W", "W", "W", "W", "W", "W", "W", "W", "W", "W", "W", "W", "W", "W", "W", "W", "W", "W", "W", "W", "W", "W", "W", "W", "W", "W", "W", "W", "W", "W", "W", "W", "W", "W", "W", "W", "W", "W", "W", "W", "W", "W", "W", "W", "W", "W", "W", "W", "W", "W", "W", "W", "W", "W", "W", "W", "W", "W", "W", "W", "W", "W", "W", "W", "W", "W", "W", "W", "W", "W", "W", "W", "W", "W", "W", "W", "W", "W", "W", "W", "W", "W", "W", "W", "W", "W", "W", "W", "W", "W", "W", "W", "W", "W", "W", "W", "W", "W", "W", "W", "W", "W", "W", "W"], "cell": [[12.6752, 0.0, 0.0], [0.0, 12.6752, 0.0], [0.0, 0.0, 12.6752]], "positions": [[0.000457, 0.001355, 0.004553], [1.59018, 1.591078, 1.594275], [0.000457, 0.001355, 3.175236], [1.585668, 1.586566, 4.761649], [0.000457, 0.001355, 6.342153], [1.585668, 1.586566, 7.922657], [0.000457, 0.001355, 9.50907], [1.59018, 1.591078, 11.090031], [0.000457, 3.172038, 0.004553], [1.585668, 4.758451, 1.589763], [0.000457, 3.167103, 3.1703], [1.584441, 4.753404, 4.756601], [0.000457, 3.169805, 6.342153], [1.584441, 4.753404, 7.927705], [0.000457, 3.167103, 9.514006], [1.585668, 4.758451, 11.094542], [0.000457, 6.338955, 0.004553], [1.585668, 7.91946, 1.589763], [0.000457, 6.338955, 3.173002], [1.584441, 7.924507, 4.756601], [0.000457, 6.338955, 6.342153], [1.584441, 7.924507, 7.927705], [0.000457, 6.338955, 9.511304], [1.585668, 7.91946, 11.094542], [0.000457, 9.505873, 0.004553], [1.59018, 11.086833, 1.594275], [0.000457, 9.510808, 3.1703], [1.585668, 11.091345, 4.761649], [0.000457, 9.508106, 6.342153], [1.585668, 11.091345, 7.922657], [0.000457, 9.510808, 9.514006], [1.59018, 11.086833, 11.090031], [3.17114, 0.001355, 0.004553], [4.757553, 1.586566, 1.589763], [3.166204, 0.001355, 3.1703], [4.752505, 1.58534, 4.756601], [3.168906, 0.001355, 6.342153], [4.752505, 1.58534, 7.927705], [3.166204, 0.001355, 9.514006], [4.757553, 1.586566, 11.094542], [3.166204, 3.167103, 0.004553], [4.752505, 4.753404, 1.588537], [3.164773, 3.165671, 3.168869], [4.754225, 4.755123, 4.758321], [3.169109, 3.170008, 6.342153], [4.754225, 4.755123, 7.925985], [3.164773, 3.165671, 9.515437], [4.752505, 4.753404, 11.095769], [3.168906, 6.338955, 0.004553], [4.752505, 7.924507, 1.588537], [3.169109, 6.338955, 3.173205], [4.754225, 7.922788, 4.758321], [3.169624, 6.338955, 6.342153], [4.754225, 7.922788, 7.925985], [3.169109, 6.338955, 9.511101], [4.752505, 7.924507, 11.095769], [3.166204, 9.510808, 0.004553], [4.757553, 11.091345, 1.589763], [3.164773, 9.51224, 3.168869], [4.752505, 11.092571, 4.756601], [3.169109, 9.507903, 6.342153], [4.752505, 11.092571, 7.927705], [3.164773, 9.51224, 9.515437], [4.757553, 11.091345, 11.094542], [6.338057, 0.001355, 0.004553], [7.918561, 1.586566, 1.589763], [6.338057, 0.001355, 3.173002], [7.923609, 1.58534, 4.756601], [6.338057, 0.001355, 6.342153], [7.923609, 1.58534, 7.927705], [6.338057, 0.001355, 9.511304], [7.918561, 1.586566, 11.094542], [6.338057, 3.169805, 0.004553], [7.923609, 4.753404, 1.588537], [6.338057, 3.170008, 3.173205], [7.921889, 4.755123, 4.758321], [6.338057, 3.170523, 6.342153], [7.921889, 4.755123, 7.925985], [6.338057, 3.170008, 9.511101], [7.923609, 4.753404, 11.095769], [6.338057, 6.338955, 0.004553], [7.923609, 7.924507, 1.588537], [6.338057, 6.338955, 3.17372], [7.921889, 7.922788, 4.758321], [6.338057, 6.338955, 6.342153], [7.921889, 7.922788, 7.925985], [6.338057, 6.338955, 9.510586], [7.923609, 7.924507, 11.095769], [6.338057, 9.508106, 0.004553], [7.918561, 11.091345, 1.589763], [6.338057, 9.507903, 3.173205], [7.923609, 11.092571, 4.756601], [6.338057, 9.507388, 6.342153], [7.923609, 11.092571, 7.927705], [6.338057, 9.507903, 9.511101], [7.918561, 11.091345, 11.094542], [9.504974, 0.001355, 0.004553], [11.085935, 1.591078, 1.594275], [9.50991, 0.001355, 3.1703], [11.090447, 1.586566, 4.761649], [9.507208, 0.001355, 6.342153], [11.090447, 1.586566, 7.922657], [9.50991, 0.001355, 9.514006], [11.085935, 1.591078, 11.090031], [9.50991, 3.167103, 0.004553], [11.090447, 4.758451, 1.589763], [9.511341, 3.165671, 3.168869], [11.091673, 4.753404, 4.756601], [9.507005, 3.170008, 6.342153], [11.091673, 4.753404, 7.927705], [9.511341, 3.165671, 9.515437], [11.090447, 4.758451, 11.094542], [9.507208, 6.338955, 0.004553], [11.090447, 7.91946, 1.589763], [9.507005, 6.338955, 3.173205], [11.091673, 7.924507, 4.756601], [9.50649, 6.338955, 6.342153], [11.091673, 7.924507, 7.927705], [9.507005, 6.338955, 9.511101], [11.090447, 7.91946, 11.094542], [9.50991, 9.510808, 0.004553], [11.085935, 11.086833, 1.594275], [9.511341, 9.51224, 3.168869], [11.090447, 11.091345, 4.761649], [9.507005, 9.507903, 6.342153], [11.090447, 11.091345, 7.922657], [9.511341, 9.51224, 9.515437], [11.085935, 11.086833, 11.090031]]}, "relaxed_by_dft_angstrom": {"symbols": ["As", "W", "W", "W", "W", "W", "W", "W", "W", "W", "W", "W", "W", "W", "W", "W", "W", "W", "W", "W", "W", "W", "W", "W", "W", "W", "W", "W", "W", "W", "W", "W", "W", "W", "W", "W", "W", "W", "W", "W", "W", "W", "W", "W", "W", "W", "W", "W", "W", "W", "W", "W", "W", "W", "W", "W", "W", "W", "W", "W", "W", "W", "W", "W", "W", "W", "W", "W", "W", "W", "W", "W", "W", "W", "W", "W", "W", "W", "W", "W", "W", "W", "W", "W", "W", "W", "W", "W", "W", "W", "W", "W", "W", "W", "W", "W", "W", "W", "W", "W", "W", "W", "W", "W", "W", "W", "W", "W", "W", "W", "W", "W", "W", "W", "W", "W", "W", "W", "W", "W", "W", "W", "W", "W", "W", "W", "W", "W"], "cell": [[12.6752, 0.0, 0.0], [0.0, 12.6752, 0.0], [0.0, 0.0, 12.6752]], "positions": [[0.000457, 0.001355, 0.004553], [1.595405, 1.596303, 1.599501], [0.000457, 0.001355, 3.179499], [1.585578, 1.586477, 4.76406], [0.000457, 0.001355, 6.342153], [1.585578, 1.586477, 7.920246], [0.000457, 0.001355, 9.504806], [1.595405, 1.596303, 11.084805], [0.000457, 3.176302, 0.004553], [1.585578, 4.760863, 1.589674], [0.000457, 3.167929, 3.171126], [1.584413, 4.753233, 4.756431], [0.000457, 3.17226, 6.342153], [1.584413, 4.753233, 7.927875], [0.000457, 3.167929, 9.51318], [1.585578, 4.760863, 11.094632], [0.000457, 6.338955, 0.004553], [1.585578, 7.917048, 1.589674], [0.000457, 6.338955, 3.175458], [1.584413, 7.924678, 4.756431], [0.000457, 6.338955, 6.342153], [1.584413, 7.924678, 7.927875], [0.000457, 6.338955, 9.508848], [1.585578, 7.917048, 11.094632], [0.000457, 9.501609, 0.004553], [1.595405, 11.081608, 1.599501], [0.000457, 9.509982, 3.171126], [1.585578, 11.091434, 4.76406], [0.000457, 9.50565, 6.342153], [1.585578, 11.091434, 7.920246], [0.000457, 9.509982, 9.51318], [1.595405, 11.081608, 11.084805], [3.175404, 0.001355, 0.004553], [4.759964, 1.586477, 1.589674], [3.16703, 0.001355, 3.171126], [4.752335, 1.585312, 4.756431], [3.171362, 0.001355, 6.342153], [4.752335, 1.585312, 7.927875], [3.16703, 0.001355, 9.51318], [4.759964, 1.586477, 11.094632], [3.16703, 3.167929, 0.004553], [4.752335, 4.753233, 1.588509], [3.164728, 3.165626, 3.168823], [4.754256, 4.755154, 4.758352], [3.16985, 3.170749, 6.342153], [4.754256, 4.755154, 7.925954], [3.164728, 3.165626, 9.515482], [4.752335, 4.753233, 11.095797], [3.171362, 6.338955, 0.004553], [4.752335, 7.924678, 1.588509], [3.16985, 6.338955, 3.173946], [4.754256, 7.922756, 4.758352], [3.17217, 6.338955, 6.342153], [4.754256, 7.922756, 7.925954], [3.16985, 6.338955, 9.51036], [4.752335, 7.924678, 11.095797], [3.16703, 9.509982, 0.004553], [4.759964, 11.091434, 1.589674], [3.164728, 9.512285, 3.168823], [4.752335, 11.092599, 4.756431], [3.16985, 9.507162, 6.342153], [4.752335, 11.092599, 7.927875], [3.164728, 9.512285, 9.515482], [4.759964, 11.091434, 11.094632], [6.338057, 0.001355, 0.004553], [7.91615, 1.586477, 1.589674], [6.338057, 0.001355, 3.175458], [7.923779, 1.585312, 4.756431], [6.338057, 0.001355, 6.342153], [7.923779, 1.585312, 7.927875], [6.338057, 0.001355, 9.508848], [7.91615, 1.586477, 11.094632], [6.338057, 3.17226, 0.004553], [7.923779, 4.753233, 1.588509], [6.338057, 3.170749, 3.173946], [7.921858, 4.755154, 4.758352], [6.338057, 3.173068, 6.342153], [7.921858, 4.755154, 7.925954], [6.338057, 3.170749, 9.51036], [7.923779, 4.753233, 11.095797], [6.338057, 6.338955, 0.004553], [7.923779, 7.924678, 1.588509], [6.338057, 6.338955, 3.176265], [7.921858, 7.922756, 4.758352], [6.338057, 6.338955, 6.342153], [7.921858, 7.922756, 7.925954], [6.338057, 6.338955, 9.50804], [7.923779, 7.924678, 11.095797], [6.338057, 9.50565, 0.004553], [7.91615, 11.091434, 1.589674], [6.338057, 9.507162, 3.173946], [7.923779, 11.092599, 4.756431], [6.338057, 9.504843, 6.342153], [7.923779, 11.092599, 7.927875], [6.338057, 9.507162, 9.51036], [7.91615, 11.091434, 11.094632], [9.500711, 0.001355, 0.004553], [11.08071, 1.596303, 1.599501], [9.509084, 0.001355, 3.171126], [11.090536, 1.586477, 4.76406], [9.504752, 0.001355, 6.342153], [11.090536, 1.586477, 7.920246], [9.509084, 0.001355, 9.51318], [11.08071, 1.596303, 11.084805], [9.509084, 3.167929, 0.004553], [11.090536, 4.760863, 1.589674], [9.511387, 3.165626, 3.168823], [11.091701, 4.753233, 4.756431], [9.506264, 3.170749, 6.342153], [11.091701, 4.753233, 7.927875], [9.511387, 3.165626, 9.515482], [11.090536, 4.760863, 11.094632], [9.504752, 6.338955, 0.004553], [11.090536, 7.917048, 1.589674], [9.506264, 6.338955, 3.173946], [11.091701, 7.924678, 4.756431], [9.503945, 6.338955, 6.342153], [11.091701, 7.924678, 7.927875], [9.506264, 6.338955, 9.51036], [11.090536, 7.917048, 11.094632], [9.509084, 9.509982, 0.004553], [11.08071, 11.081608, 1.599501], [9.511387, 9.512285, 3.168823], [11.090536, 11.091434, 4.76406], [9.506264, 9.507162, 6.342153], [11.090536, 11.091434, 7.920246], [9.511387, 9.512285, 9.515482], [11.08071, 11.081608, 11.084805]]}}, {"cell": "clean Σ3(111) tilt boundary", "k_mesh": [5, 5, 2], "energy_eV": -998118.0298213629, "stress_GPa": [[3.2011, 0.0045, -0.0], [0.0045, 3.2063, 0.0], [-0.0, 0.0, 0.6049]], "total_site_moment_bohr_magnetons": 0.0, "start_made_by": "relaxation in the learned potential PET-OMat", "start_angstrom": {"symbols": ["W", "W", "W", "W", "W", "W", "W", "W", "W", "W", "W", "W", "W", "W", "W", "W", "W", "W", "W", "W", "W", "W", "W", "W", "W", "W", "W", "W", "W", "W", "W", "W", "W", "W", "W", "W", "W", "W", "W", "W", "W", "W", "W", "W", "W", "W", "W", "W", "W", "W", "W", "W", "W", "W", "W", "W", "W", "W", "W", "W", "W", "W", "W", "W", "W", "W", "W", "W", "W", "W", "W", "W", "W", "W", "W", "W", "W", "W", "W", "W", "W", "W", "W", "W", "W", "W", "W", "W", "W", "W", "W", "W", "W", "W", "W", "W"], "cell": [[8.96272, -0.0, -0.0], [4.48136, 7.761943, -0.0], [-2.24068, 1.293657, 22.683283]], "positions": [[3.373783, 1.951391, 17.48035], [5.614534, 3.245007, 18.725477], [7.855053, 4.538757, 19.48855], [3.374066, 1.951228, 20.377689], [5.614447, 3.245057, 21.345914], [7.854928, 4.538829, 22.229298], [1.132801, 0.657908, 0.478503], [3.373283, 1.95168, 1.361887], [5.613664, 3.245509, 2.330112], [1.132676, 0.65798, 3.219251], [3.373195, 1.95173, 3.982324], [5.613946, 3.245346, 5.227451], [5.614208, 3.245195, 16.236951], [3.373164, 4.539063, 15.473301], [3.37325, 1.951699, 14.583852], [5.613972, 3.245331, 13.614098], [3.37338, 4.538938, 12.741907], [3.373524, 1.95154, 11.819066], [5.614205, 3.245197, 10.888735], [1.132989, 0.657799, 9.965894], [3.373757, 1.951406, 9.093703], [5.614479, 3.245039, 8.123949], [1.133206, 0.657674, 7.2345], [3.373521, 1.951542, 6.47085], [5.614463, 5.832362, 17.48035], [7.855214, 7.125979, 18.725477], [10.095733, 8.419729, 19.48855], [5.614745, 5.832199, 20.377689], [7.855127, 7.126029, 21.345914], [10.095608, 8.419801, 22.229298], [3.373481, 4.538879, 0.478503], [5.613963, 5.832651, 1.361887], [7.854344, 7.126481, 2.330112], [3.373356, 4.538952, 3.219251], [5.613875, 5.832702, 3.982324], [7.854626, 7.126318, 5.227451], [7.854888, 7.126167, 16.236951], [5.613844, 8.420034, 15.473301], [5.61393, 5.83267, 14.583852], [7.854652, 7.126303, 13.614098], [5.61406, 8.419909, 12.741907], [5.614204, 5.832512, 11.819066], [7.854885, 7.126169, 10.888735], [3.373669, 4.538771, 9.965894], [5.614437, 5.832377, 9.093703], [7.855159, 7.12601, 8.123949], [3.373886, 4.538646, 7.2345], [5.614201, 5.832514, 6.47085], [-1.107577, 1.951391, 17.48035], [1.133174, 3.245007, 18.725477], [3.373693, 4.538757, 19.48855], [-1.107294, 1.951228, 20.377689], [1.133087, 3.245057, 21.345914], [3.373568, 4.538829, 22.229298], [5.614161, 0.657908, 0.478503], [7.854642, 1.95168, 1.361887], [10.095024, 3.245509, 2.330112], [5.614036, 0.65798, 3.219251], [7.854555, 1.95173, 3.982324], [10.095306, 3.245346, 5.227451], [1.132848, 3.245195, 16.236951], [7.854524, 4.539063, 15.473301], [7.85461, 1.951699, 14.583852], [1.132612, 3.245331, 13.614098], [7.85474, 4.538938, 12.741907], [7.854884, 1.95154, 11.819066], [1.132845, 3.245197, 10.888735], [5.614349, 0.657799, 9.965894], [7.855117, 1.951406, 9.093703], [1.133119, 3.245039, 8.123949], [5.614566, 0.657674, 7.2345], [7.854881, 1.951542, 6.47085], [1.133103, 5.832362, 17.48035], [3.373854, 7.125979, 18.725477], [5.614373, 8.419729, 19.48855], [1.133386, 5.832199, 20.377689], [3.373767, 7.126029, 21.345914], [5.614248, 8.419801, 22.229298], [7.854841, 4.538879, 0.478503], [10.095322, 5.832651, 1.361887], [12.335704, 7.126481, 2.330112], [7.854716, 4.538952, 3.219251], [10.095235, 5.832702, 3.982324], [12.335986, 7.126318, 5.227451], [3.373528, 7.126167, 16.236951], [10.095204, 8.420034, 15.473301], [10.09529, 5.83267, 14.583852], [3.373292, 7.126303, 13.614098], [10.09542, 8.419909, 12.741907], [10.095564, 5.832512, 11.819066], [3.373525, 7.126169, 10.888735], [7.855029, 4.538771, 9.965894], [10.095797, 5.832377, 9.093703], [3.373799, 7.12601, 8.123949], [7.855245, 4.538646, 7.2345], [10.095561, 5.832514, 6.47085]]}, "relaxed_by_dft_angstrom": {"symbols": ["W", "W", "W", "W", "W", "W", "W", "W", "W", "W", "W", "W", "W", "W", "W", "W", "W", "W", "W", "W", "W", "W", "W", "W", "W", "W", "W", "W", "W", "W", "W", "W", "W", "W", "W", "W", "W", "W", "W", "W", "W", "W", "W", "W", "W", "W", "W", "W", "W", "W", "W", "W", "W", "W", "W", "W", "W", "W", "W", "W", "W", "W", "W", "W", "W", "W", "W", "W", "W", "W", "W", "W", "W", "W", "W", "W", "W", "W", "W", "W", "W", "W", "W", "W", "W", "W", "W", "W", "W", "W", "W", "W", "W", "W", "W", "W"], "cell": [[8.96272, 0.0, 0.0], [4.48136, 7.761943, 0.0], [-2.24068, 1.293657, 22.683283]], "positions": [[3.37345, 1.951583, 17.48807], [5.614173, 3.245215, 18.728719], [7.8549, 4.538845, 19.471028], [3.373553, 1.951524, 20.388191], [5.614162, 3.245222, 21.335154], [7.854886, 4.538853, 22.244527], [1.132843, 0.657884, 0.463274], [3.373567, 1.951516, 1.372647], [5.614177, 3.245213, 2.31961], [1.132829, 0.657892, 3.236773], [3.373556, 1.951522, 3.979082], [5.61428, 3.245154, 5.219731], [5.614155, 3.245226, 16.237531], [3.373458, 4.538893, 15.479676], [3.373469, 1.951572, 14.577424], [5.614112, 3.245251, 13.626086], [3.373487, 4.538876, 12.730171], [3.373558, 1.951521, 11.828872], [5.614171, 3.245217, 10.878929], [1.132883, 0.657861, 9.97763], [3.373617, 1.951486, 9.081715], [5.614261, 3.245165, 8.130377], [1.132911, 0.657844, 7.228125], [3.373575, 1.951511, 6.47027], [5.61413, 5.832555, 17.48807], [7.854853, 7.126187, 18.728719], [10.09558, 8.419817, 19.471028], [5.614233, 5.832495, 20.388191], [7.854842, 7.126193, 21.335154], [10.095566, 8.419825, 22.244527], [3.373523, 4.538855, 0.463274], [5.614247, 5.832487, 1.372647], [7.854857, 7.126185, 2.31961], [3.373509, 4.538863, 3.236773], [5.614236, 5.832494, 3.979082], [7.85496, 7.126125, 5.219731], [7.854835, 7.126198, 16.237531], [5.614138, 8.419864, 15.479676], [5.614149, 5.832544, 14.577424], [7.854792, 7.126222, 13.626086], [5.614167, 8.419848, 12.730171], [5.614238, 5.832492, 11.828872], [7.854851, 7.126188, 10.878929], [3.373563, 4.538832, 9.97763], [5.614297, 5.832458, 9.081715], [7.854941, 7.126136, 8.130377], [3.373591, 4.538816, 7.228125], [5.614255, 5.832483, 6.47027], [-1.10791, 1.951583, 17.48807], [1.132813, 3.245215, 18.728719], [3.37354, 4.538845, 19.471028], [-1.107807, 1.951524, 20.388191], [1.132802, 3.245222, 21.335154], [3.373526, 4.538853, 22.244527], [5.614203, 0.657884, 0.463274], [7.854927, 1.951516, 1.372647], [10.095537, 3.245213, 2.31961], [5.614189, 0.657892, 3.236773], [7.854916, 1.951522, 3.979082], [10.09564, 3.245154, 5.219731], [1.132795, 3.245226, 16.237531], [7.854818, 4.538893, 15.479676], [7.854829, 1.951572, 14.577424], [1.132752, 3.245251, 13.626086], [7.854847, 4.538876, 12.730171], [7.854918, 1.951521, 11.828872], [1.132811, 3.245217, 10.878929], [5.614243, 0.657861, 9.97763], [7.854977, 1.951486, 9.081715], [1.132901, 3.245165, 8.130377], [5.614271, 0.657844, 7.228125], [7.854935, 1.951511, 6.47027], [1.13277, 5.832555, 17.48807], [3.373493, 7.126187, 18.728719], [5.61422, 8.419817, 19.471028], [1.132873, 5.832495, 20.388191], [3.373482, 7.126193, 21.335154], [5.614206, 8.419825, 22.244527], [7.854883, 4.538855, 0.463274], [10.095607, 5.832487, 1.372647], [12.336217, 7.126185, 2.31961], [7.854869, 4.538863, 3.236773], [10.095596, 5.832494, 3.979082], [12.33632, 7.126125, 5.219731], [3.373475, 7.126198, 16.237531], [10.095498, 8.419864, 15.479676], [10.095509, 5.832544, 14.577424], [3.373432, 7.126222, 13.626086], [10.095527, 8.419848, 12.730171], [10.095598, 5.832492, 11.828872], [3.373491, 7.126188, 10.878929], [7.854923, 4.538832, 9.97763], [10.095657, 5.832458, 9.081715], [3.373581, 7.126136, 8.130377], [7.854951, 4.538816, 7.228125], [10.095615, 5.832483, 6.47027]]}}, {"cell": "Σ3(111) tilt boundary with one As", "site": "interstitial, 11 neighbours at 2.32–2.89 Å and the next at 3.96", "energy_from_the_grain_eV": -1.76, "k_mesh": [5, 5, 2], "energy_eV": -1002982.5515568893, "stress_GPa": [[1.7239, -0.0001, -0.0013], [-0.0001, 1.7238, 0.0008], [-0.0013, 0.0008, -2.9933]], "total_site_moment_bohr_magnetons": 0.0, "start_made_by": "relaxation in the learned potential PET-OMat", "start_angstrom": {"symbols": ["W", "W", "W", "W", "W", "W", "W", "W", "W", "W", "W", "W", "W", "W", "W", "W", "W", "W", "W", "W", "W", "W", "W", "W", "W", "W", "W", "W", "W", "W", "W", "W", "W", "W", "W", "W", "W", "W", "W", "W", "W", "W", "W", "W", "W", "W", "W", "W", "W", "W", "W", "W", "W", "W", "W", "W", "W", "W", "W", "W", "W", "W", "W", "W", "W", "W", "W", "W", "W", "W", "W", "W", "W", "W", "W", "W", "W", "W", "W", "W", "W", "W", "W", "W", "W", "W", "W", "W", "W", "W", "W", "W", "W", "W", "W", "W", "As"], "cell": [[8.96272, 0.0, 0.0], [4.48136, 7.761943, 0.0], [-2.24068, 1.293657, 22.683283]], "positions": [[3.366198, 1.95779, 17.487554], [5.605836, 3.252709, 18.721044], [7.843388, 4.544688, 19.443622], [3.365532, 1.958898, 20.365109], [5.605709, 3.252782, 21.310848], [7.839842, 4.542471, 22.198673], [1.127329, 0.663747, 0.431867], [3.365111, 1.944261, 1.326904], [5.628351, 3.239709, 2.251982], [1.123629, 0.665884, 3.217588], [3.366028, 1.953399, 3.953068], [5.696536, 3.200343, 5.223913], [5.608464, 3.251191, 16.245042], [3.366817, 4.545407, 15.508851], [3.366643, 1.957323, 14.604483], [5.609384, 3.250661, 13.654821], [3.367034, 4.545281, 12.785193], [3.367038, 1.949607, 11.869786], [5.615397, 3.247188, 10.930157], [1.129751, 0.662349, 10.01669], [3.367098, 1.943809, 9.136417], [5.629155, 3.239246, 8.208306], [1.125843, 0.664604, 7.255034], [3.366993, 1.953981, 6.50322], [5.607449, 5.839751, 17.487554], [7.843163, 7.135616, 18.718648], [10.087084, 8.430884, 19.443622], [5.606157, 5.839773, 20.365109], [7.837678, 7.138782, 21.306519], [10.087231, 8.435063, 22.198673], [3.36482, 4.54656, 0.315627], [5.618623, 5.847457, 1.326904], [7.84637, 7.133765, 2.312847], [3.364821, 4.546559, 2.919244], [5.611166, 5.842094, 3.953068], [7.847267, 7.133246, 5.222079], [7.847743, 7.132972, 16.24196], [5.607018, 8.426654, 15.499635], [5.608075, 5.8396, 14.604483], [7.848159, 7.132731, 13.648864], [5.608127, 8.426015, 12.761741], [5.614957, 5.843115, 11.869786], [7.848484, 7.132544, 10.912768], [3.366733, 4.545455, 10.129432], [5.620006, 5.845962, 9.136417], [7.848221, 7.132696, 8.1459], [3.366335, 4.545685, 7.548919], [5.611145, 5.840968, 6.50322], [-1.115054, 1.958387, 17.48712], [1.124917, 3.248701, 18.720698], [3.368148, 4.544638, 19.443727], [-1.116149, 1.95902, 20.365191], [1.124336, 3.243023, 21.307164], [3.371918, 4.542461, 22.198881], [5.603047, 0.663697, 0.431788], [7.84641, 1.959113, 1.344636], [10.064775, 3.239807, 2.251525], [5.606684, 0.665768, 3.21784], [7.84695, 1.958801, 3.968855], [10.00005, 3.198759, 5.223153], [1.123877, 3.251542, 16.244998], [7.847136, 4.545517, 15.499225], [7.848225, 1.958064, 14.601823], [1.124081, 3.25067, 13.654745], [7.848169, 4.545622, 12.761698], [7.848632, 1.95783, 11.864835], [1.118658, 3.247263, 10.929856], [5.604268, 0.662327, 10.017011], [7.848246, 1.958052, 9.118387], [1.104387, 3.239105, 8.20782], [5.607208, 0.664465, 7.255535], [7.847551, 1.958454, 6.4913], [1.124893, 5.839783, 17.480971], [3.368847, 7.135302, 18.720698], [5.605804, 8.427355, 19.451611], [1.12444, 5.840043, 20.334566], [3.373474, 7.138643, 21.307164], [5.605898, 8.427301, 22.218985], [7.846591, 4.54963, 0.431788], [10.074239, 5.847504, 1.326663], [12.327838, 7.159548, 2.251525], [7.846617, 4.545444, 3.21784], [10.082338, 5.842828, 3.953217], [12.331024, 7.236125, 5.223153], [3.365867, 7.134782, 16.244998], [10.08824, 8.427224, 15.499225], [10.088095, 5.839504, 14.603451], [3.366725, 7.135042, 13.654745], [10.088666, 8.426278, 12.761698], [10.081833, 5.843118, 11.870076], [3.366963, 7.141442, 10.929856], [7.848388, 4.549257, 10.017011], [10.07697, 5.845927, 9.136938], [3.366894, 7.15788, 8.20782], [7.848005, 4.545641, 7.255535], [10.085091, 5.841239, 6.504204], [3.36596, 4.545902, 5.228031]]}, "relaxed_by_dft_angstrom": {"symbols": ["W", "W", "W", "W", "W", "W", "W", "W", "W", "W", "W", "W", "W", "W", "W", "W", "W", "W", "W", "W", "W", "W", "W", "W", "W", "W", "W", "W", "W", "W", "W", "W", "W", "W", "W", "W", "W", "W", "W", "W", "W", "W", "W", "W", "W", "W", "W", "W", "W", "W", "W", "W", "W", "W", "W", "W", "W", "W", "W", "W", "W", "W", "W", "W", "W", "W", "W", "W", "W", "W", "W", "W", "W", "W", "W", "W", "W", "W", "W", "W", "W", "W", "W", "W", "W", "W", "W", "W", "W", "W", "W", "W", "W", "W", "W", "W", "As"], "cell": [[8.96272, 0.0, 0.0], [4.48136, 7.761943, 0.0], [-2.24068, 1.293657, 22.683283]], "positions": [[3.364778, 1.957041, 17.485522], [5.605749, 3.252759, 18.721503], [7.843252, 4.544004, 19.438288], [3.365875, 1.958738, 20.357844], [5.605989, 3.25262, 21.312837], [7.841516, 4.543114, 22.192201], [1.12881, 0.662892, 0.430946], [3.365601, 1.949189, 1.325296], [5.63266, 3.237221, 2.249927], [1.123755, 0.66581, 3.211458], [3.365395, 1.954489, 3.95852], [5.683831, 3.207678, 5.230487], [5.610229, 3.250172, 16.24852], [3.367428, 4.545054, 15.517503], [3.366278, 1.955763, 14.612021], [5.609636, 3.250514, 13.657957], [3.367059, 4.545267, 12.7938], [3.366914, 1.951959, 11.870394], [5.614975, 3.247432, 10.935677], [1.131569, 0.661299, 10.019129], [3.366575, 1.950105, 9.139742], [5.633311, 3.236846, 8.211678], [1.125639, 0.664723, 7.257978], [3.36671, 1.954593, 6.499367], [5.607388, 5.841356, 17.485522], [7.840152, 7.137354, 18.710559], [10.087609, 8.431345, 19.438288], [5.606467, 5.839557, 20.357844], [7.841019, 7.136853, 21.303845], [10.087512, 8.433293, 22.192201], [3.365374, 4.54624, 0.321665], [5.614599, 5.844569, 1.325296], [7.84694, 7.133435, 2.304092], [3.365494, 4.546171, 2.903852], [5.609906, 5.842097, 3.95852], [7.847185, 7.133294, 5.224963], [7.850101, 7.13161, 16.240718], [5.607623, 8.426306, 15.508421], [5.609245, 5.840695, 14.612021], [7.847801, 7.132938, 13.651548], [5.608696, 8.425686, 12.768003], [5.612857, 5.842046, 11.870394], [7.848076, 7.132779, 10.916787], [3.366968, 4.545319, 10.125088], [5.614293, 5.843267, 9.139742], [7.847824, 7.132925, 8.15269], [3.366888, 4.545366, 7.549823], [5.610475, 5.840906, 6.499367], [-1.114328, 1.957968, 17.484228], [1.125041, 3.245253, 18.712205], [3.3688, 4.544262, 19.438315], [-1.116459, 1.959198, 20.357687], [1.124811, 3.245963, 21.30408], [3.370716, 4.543156, 22.192133], [5.60205, 0.662795, 0.430899], [7.846787, 1.958895, 1.339947], [10.061102, 3.237213, 2.249687], [5.607316, 0.665792, 3.211458], [7.847102, 1.958713, 3.973263], [10.010176, 3.20807, 5.229548], [1.123137, 3.252552, 16.242908], [7.847272, 4.545405, 15.50639], [7.8485, 1.957906, 14.605085], [1.123797, 3.250295, 13.65516], [7.847757, 4.546896, 12.767501], [7.847925, 1.958238, 11.862174], [1.118429, 3.247459, 10.935526], [5.601868, 0.661357, 10.018898], [7.848097, 1.958138, 9.125175], [1.100206, 3.236722, 8.21155], [5.607533, 0.664556, 7.258485], [7.847747, 1.958341, 6.488815], [1.124317, 5.840115, 17.481192], [3.371895, 7.136919, 18.712205], [5.605764, 8.427379, 19.444829], [1.124286, 5.840132, 20.323394], [3.371165, 7.136763, 21.30408], [5.606093, 8.427189, 22.21022], [7.846874, 4.550944, 0.430899], [10.079019, 5.844744, 1.325139], [12.328248, 7.164026, 2.249687], [7.846911, 4.544885, 3.211458], [10.083855, 5.841952, 3.958535], [12.328024, 7.2227, 5.229548], [3.364622, 7.134918, 16.242908], [10.088406, 8.427163, 15.50639], [10.087073, 5.840094, 14.610354], [3.366907, 7.135474, 13.65516], [10.087357, 8.425997, 12.767501], [10.083299, 5.842273, 11.87019], [3.366679, 7.141542, 10.935526], [7.848028, 4.551821, 10.018898], [10.08191, 5.843075, 9.139499], [3.366866, 7.162691, 8.21155], [7.848091, 4.545315, 7.258485], [10.085294, 5.841121, 6.499199], [3.365712, 4.546045, 5.224965]]}}, {"cell": "Σ3(111) tilt boundary with one As", "site": "in place of one W, 0.1 Å from site 1, with like sites only 2.49 Å apart, 11 neighbours at 2.44–3.00 Å and the next at 4.21", "energy_from_the_grain_eV": -1.655, "k_mesh": [5, 5, 2], "energy_eV": -992585.2915481031, "stress_GPa": [[3.4838, 0.0023, 0.002], [0.0023, 3.4864, -0.0012], [0.002, -0.0012, 1.3494]], "total_site_moment_bohr_magnetons": 0.0, "start_made_by": "relaxation in the learned potential PET-OMat", "start_angstrom": {"symbols": ["W", "As", "W", "W", "W", "W", "W", "W", "W", "W", "W", "W", "W", "W", "W", "W", "W", "W", "W", "W", "W", "W", "W", "W", "W", "W", "W", "W", "W", "W", "W", "W", "W", "W", "W", "W", "W", "W", "W", "W", "W", "W", "W", "W", "W", "W", "W", "W", "W", "W", "W", "W", "W", "W", "W", "W", "W", "W", "W", "W", "W", "W", "W", "W", "W", "W", "W", "W", "W", "W", "W", "W", "W", "W", "W", "W", "W", "W", "W", "W", "W", "W", "W", "W", "W", "W", "W", "W", "W", "W", "W", "W", "W", "W", "W", "W"], "cell": [[8.96272, 0.0, 0.0], [4.48136, 7.761943, 0.0], [-2.24068, 1.293657, 22.683283]], "positions": [[3.341286, 1.935398, 17.461265], [5.618944, 3.246902, 18.824277], [7.870409, 4.552464, 19.453507], [3.375902, 1.95759, 20.365234], [5.613714, 3.249922, 21.330636], [7.853421, 4.542387, 22.226687], [1.132279, 0.662651, 0.458556], [3.373262, 1.953892, 1.364612], [5.614045, 3.24973, 2.313145], [1.131575, 0.663058, 3.229515], [3.373676, 1.955837, 3.978052], [5.615411, 3.248942, 5.220508], [5.615322, 3.248993, 16.383202], [3.390527, 4.533479, 15.515031], [3.386354, 1.961725, 14.59414], [5.615703, 3.248774, 13.667451], [3.378014, 4.540704, 12.748015], [3.377825, 1.956276, 11.844689], [5.616057, 3.248569, 10.897809], [1.134863, 0.661159, 9.988163], [3.375916, 1.955319, 9.090885], [5.615897, 3.248662, 8.141225], [1.134256, 0.661508, 7.235868], [3.374857, 1.955369, 6.473686], [5.61591, 5.875164, 17.461265], [7.863292, 7.125756, 18.73451], [10.095386, 8.406238, 19.453507], [5.614, 5.834089, 20.365234], [7.85155, 7.132535, 21.334846], [10.095618, 8.425989, 22.226687], [3.373467, 4.543329, 0.452859], [5.615883, 5.838226, 1.364612], [7.854889, 7.130608, 2.314662], [3.373309, 4.54342, 3.230412], [5.614405, 5.836895, 3.978052], [7.856234, 7.129831, 5.221408], [7.847672, 7.134775, 16.245358], [5.615557, 8.423486, 15.481497], [5.615645, 5.822971, 14.59414], [7.85884, 7.128327, 13.63925], [5.616043, 8.423207, 12.741451], [5.6161, 5.833081, 11.844689], [7.857069, 7.129349, 10.891218], [3.37613, 4.541792, 9.990921], [5.615973, 5.835213, 9.090885], [7.856802, 7.129503, 8.139953], [3.374811, 4.542553, 7.235652], [5.615401, 5.836106, 6.473686], [-1.07333, 1.936059, 17.462129], [1.133249, 3.259251, 18.734614], [3.3584, 4.552028, 19.452576], [-1.110511, 1.957526, 20.365242], [1.132971, 3.246261, 21.334681], [3.375182, 4.542338, 22.22687], [5.614777, 0.662558, 0.458673], [7.854608, 1.956142, 1.365195], [10.095656, 3.249773, 2.313274], [5.615041, 0.663128, 3.229638], [7.855129, 1.95584, 3.982392], [10.097118, 3.2489, 5.220606], [1.133988, 3.239432, 16.245597], [7.840694, 4.533544, 15.514174], [7.845077, 1.961644, 14.594205], [1.134515, 3.25142, 13.639435], [7.85404, 4.540756, 12.747872], [7.854535, 1.956184, 11.845046], [1.134851, 3.248938, 10.89131], [5.615996, 0.661999, 9.990912], [7.856012, 1.95533, 9.0922], [1.134565, 3.248943, 8.140066], [5.615333, 0.661535, 7.235854], [7.855913, 1.955388, 6.476387], [1.133957, 5.836311, 17.472151], [3.365402, 7.125454, 18.734614], [5.614, 8.424385, 19.459474], [1.132955, 5.836888, 20.381201], [3.376513, 7.132189, 21.334681], [5.614189, 8.424276, 22.215022], [7.854968, 4.542683, 0.458673], [10.09334, 5.838238, 1.364605], [12.336173, 7.130464, 2.313274], [7.854607, 4.54217, 3.229638], [10.095756, 5.836843, 3.977967], [12.337661, 7.129634, 5.220606], [3.382936, 7.134724, 16.245597], [10.096915, 8.441432, 15.514174], [10.097443, 5.835869, 14.596907], [3.372818, 7.128273, 13.639435], [10.097341, 8.426269, 12.747872], [10.097577, 5.83579, 11.843008], [3.375135, 7.129223, 10.89131], [7.856062, 4.541907, 9.990912], [10.097357, 5.835918, 9.090815], [3.374988, 7.129468, 8.140066], [7.856132, 4.542712, 7.235854], [10.096732, 5.836279, 6.473512]]}, "relaxed_by_dft_angstrom": {"symbols": ["W", "As", "W", "W", "W", "W", "W", "W", "W", "W", "W", "W", "W", "W", "W", "W", "W", "W", "W", "W", "W", "W", "W", "W", "W", "W", "W", "W", "W", "W", "W", "W", "W", "W", "W", "W", "W", "W", "W", "W", "W", "W", "W", "W", "W", "W", "W", "W", "W", "W", "W", "W", "W", "W", "W", "W", "W", "W", "W", "W", "W", "W", "W", "W", "W", "W", "W", "W", "W", "W", "W", "W", "W", "W", "W", "W", "W", "W", "W", "W", "W", "W", "W", "W", "W", "W", "W", "W", "W", "W", "W", "W", "W", "W", "W", "W"], "cell": [[8.96272, 0.0, 0.0], [4.48136, 7.761943, 0.0], [-2.24068, 1.293657, 22.683283]], "positions": [[3.355706, 1.94492, 17.458449], [5.613108, 3.250272, 18.832442], [7.871097, 4.552371, 19.474405], [3.374872, 1.956411, 20.358213], [5.614671, 3.249369, 21.354613], [7.855835, 4.543569, 22.232795], [1.132358, 0.662605, 0.461998], [3.373854, 1.952772, 1.364428], [5.613847, 3.249845, 2.31681], [1.131222, 0.663261, 3.220175], [3.373904, 1.954265, 3.976943], [5.614596, 3.249413, 5.228004], [5.615916, 3.248651, 16.392872], [3.376985, 4.541298, 15.51052], [3.387003, 1.961848, 14.590786], [5.615805, 3.248714, 13.661355], [3.379111, 4.54007, 12.744631], [3.378427, 1.957006, 11.8444], [5.615422, 3.248936, 10.898614], [1.134627, 0.661295, 9.987219], [3.375411, 1.955431, 9.089139], [5.616185, 3.248495, 8.140282], [1.134687, 0.66126, 7.23374], [3.374828, 1.955006, 6.471899], [5.614875, 5.857915, 17.458449], [7.873939, 7.119609, 18.72697], [10.095812, 8.405689, 19.474405], [5.614507, 5.835571, 20.358213], [7.84735, 7.13496, 21.334975], [10.095803, 8.423308, 22.232795], [3.373823, 4.543123, 0.456545], [5.617149, 5.838273, 1.364428], [7.855083, 7.130496, 2.309291], [3.373937, 4.543058, 3.225672], [5.615881, 5.837483, 3.976943], [7.855863, 7.130045, 5.224723], [7.847602, 7.134814, 16.240507], [5.615735, 8.423384, 15.474687], [5.615863, 5.822347, 14.590786], [7.858375, 7.128595, 13.635975], [5.615735, 8.423384, 12.742394], [5.615768, 5.832195, 11.8444], [7.85691, 7.129441, 10.891243], [3.375588, 4.542104, 9.989424], [5.615624, 5.835594, 9.089139], [7.856278, 7.129806, 8.138668], [3.375305, 4.542268, 7.233462], [5.615701, 5.836312, 6.471899], [-1.087874, 1.944457, 17.457861], [1.133205, 3.271503, 18.727287], [3.357478, 4.55256, 19.475178], [-1.108755, 1.956512, 20.357902], [1.133117, 3.24044, 21.335135], [3.373168, 4.543502, 22.232627], [5.615375, 0.66268, 0.462092], [7.855293, 1.955745, 1.368165], [10.096431, 3.249703, 2.316666], [5.616655, 0.663452, 3.220196], [7.855122, 1.955844, 3.98467], [10.09667, 3.249399, 5.226878], [1.134509, 3.238516, 16.240844], [7.854513, 4.541372, 15.510707], [7.844653, 1.961889, 14.590849], [1.134285, 3.250996, 13.635955], [7.85238, 4.540043, 12.744333], [7.853077, 1.957025, 11.844632], [1.13463, 3.249495, 10.891207], [5.615525, 0.661912, 9.989392], [7.85604, 1.955314, 9.092478], [1.13397, 3.248358, 8.139424], [5.615343, 0.661497, 7.233163], [7.85653, 1.955031, 6.476559], [1.133654, 5.836485, 17.50365], [3.35477, 7.119366, 18.727287], [5.61445, 8.424125, 19.442095], [1.132858, 5.836945, 20.400755], [3.381627, 7.134973, 21.335135], [5.614494, 8.4241, 22.207406], [7.855162, 4.542105, 0.462092], [10.093306, 5.838257, 1.364302], [12.336622, 7.129827, 2.316666], [7.855133, 4.54061, 3.220196], [10.09453, 5.83755, 3.976412], [12.337005, 7.129773, 5.226878], [3.383989, 7.134729, 16.240844], [10.097045, 8.425551, 15.510707], [10.096969, 5.836142, 14.585783], [3.373069, 7.128684, 13.635955], [10.097129, 8.428063, 12.744333], [10.097083, 5.836076, 11.843362], [3.374542, 7.129135, 10.891207], [7.855901, 4.542358, 9.989392], [10.097193, 5.836013, 9.089729], [3.375196, 7.130276, 8.139424], [7.856171, 4.542723, 7.233163], [10.097043, 5.836099, 6.471529]]}}, {"cell": "clean Σ5(310) tilt boundary", "k_mesh": [4, 3, 2], "energy_eV": -1122879.6833611936, "stress_GPa": [[5.3505, -0.0, -0.0], [-0.0, 3.3657, -0.0], [-0.0, -0.0, 0.2856]], "total_site_moment_bohr_magnetons": 0.0, "start_made_by": "relaxation in the learned potential PET-OMat", "start_angstrom": {"symbols": ["W", "W", "W", "W", "W", "W", "W", "W", "W", "W", "W", "W", "W", "W", "W", "W", "W", "W", "W", "W", "W", "W", "W", "W", "W", "W", "W", "W", "W", "W", "W", "W", "W", "W", "W", "W", "W", "W", "W", "W", "W", "W", "W", "W", "W", "W", "W", "W", "W", "W", "W", "W", "W", "W", "W", "W", "W", "W", "W", "W", "W", "W", "W", "W", "W", "W", "W", "W", "W", "W", "W", "W", "W", "W", "W", "W", "W", "W", "W", "W", "W", "W", "W", "W", "W", "W", "W", "W", "W", "W", "W", "W", "W", "W", "W", "W", "W", "W", "W", "W", "W", "W", "W", "W", "W", "W", "W", "W"], "cell": [[9.5064, 0.0, 0.0], [0.0, 10.020625, -0.0], [0.0, 0.0, 18.675206]], "positions": [[2.373036, 4.049415, 14.532093], [3.667235, 2.016267, 15.774028], [3.725442, 5.015273, 16.673245], [2.123932, 3.023642, 17.701114], [0.545757, 0.999343, 0.038928], [3.714557, 4.023416, 1.012449], [2.123932, 1.999118, 2.02547], [2.141042, 5.017799, 3.053339], [3.667235, 3.006492, 3.952556], [1.078836, 2.016267, 13.290159], [2.605029, 0.00496, 12.390942], [2.622139, 3.023642, 11.363073], [1.031514, 0.999343, 10.350052], [8.953514, 9.033728, 9.376531], [2.622139, 1.999118, 8.363511], [1.020629, 0.007487, 7.335642], [1.078836, 3.006492, 6.436425], [2.373036, 0.973344, 5.19449], [3.957436, 9.059728, 14.532093], [5.251635, 7.02658, 15.774028], [5.309842, 0.00496, 16.673245], [3.708332, 8.033954, 17.701114], [2.130157, 6.009656, 0.038928], [5.298957, 9.033728, 1.012449], [3.708332, 7.00943, 2.02547], [3.725442, 0.007487, 3.053339], [5.251635, 8.016805, 3.952556], [2.663236, 7.02658, 13.290159], [4.189429, 5.015273, 12.390942], [4.206539, 8.033954, 11.363073], [2.615914, 6.009656, 10.350052], [1.031514, 4.023416, 9.376531], [4.206539, 7.00943, 8.363511], [2.605029, 5.017799, 7.335642], [2.663236, 8.016805, 6.436425], [3.957436, 5.983657, 5.19449], [5.541836, 4.049415, 14.532093], [6.836035, 2.016267, 15.774028], [6.894242, 5.015273, 16.673245], [5.292732, 3.023642, 17.701114], [3.714557, 0.999343, 0.038928], [6.883357, 4.023416, 1.012449], [5.292732, 1.999118, 2.02547], [5.309842, 5.017799, 3.053339], [6.836035, 3.006492, 3.952556], [4.247636, 2.016267, 13.290159], [5.773829, 0.00496, 12.390942], [5.790939, 3.023642, 11.363073], [4.200314, 0.999343, 10.350052], [2.615914, 9.033728, 9.376531], [5.790939, 1.999118, 8.363511], [4.189429, 0.007487, 7.335642], [4.247636, 3.006492, 6.436425], [5.541836, 0.973344, 5.19449], [7.126236, 9.059728, 14.532093], [8.420435, 7.02658, 15.774028], [8.478642, 0.00496, 16.673245], [6.877132, 8.033954, 17.701114], [5.298957, 6.009656, 0.038928], [8.467757, 9.033728, 1.012449], [6.877132, 7.00943, 2.02547], [6.894242, 0.007487, 3.053339], [8.420435, 8.016805, 3.952556], [5.832036, 7.02658, 13.290159], [7.358229, 5.015273, 12.390942], [7.375339, 8.033954, 11.363073], [5.784714, 6.009656, 10.350052], [4.200314, 4.023416, 9.376531], [7.375339, 7.00943, 8.363511], [5.773829, 5.017799, 7.335642], [5.832036, 8.016805, 6.436425], [7.126236, 5.983657, 5.19449], [8.710636, 4.049415, 14.532093], [0.498435, 2.016267, 15.774028], [0.556642, 5.015273, 16.673245], [8.461532, 3.023642, 17.701114], [6.883357, 0.999343, 0.038928], [0.545757, 4.023416, 1.012449], [8.461532, 1.999118, 2.02547], [8.478642, 5.017799, 3.053339], [0.498435, 3.006492, 3.952556], [7.416436, 2.016267, 13.290159], [8.942629, 0.00496, 12.390942], [8.959739, 3.023642, 11.363073], [7.369114, 0.999343, 10.350052], [5.784714, 9.033728, 9.376531], [8.959739, 1.999118, 8.363511], [7.358229, 0.007487, 7.335642], [7.416436, 3.006492, 6.436425], [8.710636, 0.973344, 5.19449], [0.788636, 9.059728, 14.532093], [2.082835, 7.02658, 15.774028], [2.141042, 0.00496, 16.673245], [0.539532, 8.033954, 17.701114], [8.467757, 6.009656, 0.038928], [2.130157, 9.033728, 1.012449], [0.539532, 7.00943, 2.02547], [0.556642, 0.007487, 3.053339], [2.082835, 8.016805, 3.952556], [9.000836, 7.02658, 13.290159], [1.020629, 5.015273, 12.390942], [1.037739, 8.033954, 11.363073], [8.953514, 6.009656, 10.350052], [7.369114, 4.023416, 9.376531], [1.037739, 7.00943, 8.363511], [8.942629, 5.017799, 7.335642], [9.000836, 8.016805, 6.436425], [0.788636, 5.983657, 5.19449]]}, "relaxed_by_dft_angstrom": {"symbols": ["W", "W", "W", "W", "W", "W", "W", "W", "W", "W", "W", "W", "W", "W", "W", "W", "W", "W", "W", "W", "W", "W", "W", "W", "W", "W", "W", "W", "W", "W", "W", "W", "W", "W", "W", "W", "W", "W", "W", "W", "W", "W", "W", "W", "W", "W", "W", "W", "W", "W", "W", "W", "W", "W", "W", "W", "W", "W", "W", "W", "W", "W", "W", "W", "W", "W", "W", "W", "W", "W", "W", "W", "W", "W", "W", "W", "W", "W", "W", "W", "W", "W", "W", "W", "W", "W", "W", "W", "W", "W", "W", "W", "W", "W", "W", "W", "W", "W", "W", "W", "W", "W", "W", "W", "W", "W", "W", "W"], "cell": [[9.5064, 0.0, 0.0], [0.0, 10.020625, 0.0], [0.0, 0.0, 18.675206]], "positions": [[2.373036, 4.037517, 14.532093], [3.594431, 2.003115, 15.765223], [3.662428, 5.007804, 16.67887], [2.076861, 3.022158, 17.704202], [0.490946, 1.002311, 0.036377], [3.659746, 4.020448, 1.015001], [2.076861, 2.000601, 2.022382], [2.078028, 5.025268, 3.047714], [3.594431, 3.019645, 3.961361], [1.15164, 2.003115, 13.298964], [2.668043, -0.002508, 12.385317], [2.66921, 3.022158, 11.359985], [1.086325, 1.002311, 10.352604], [9.008325, 9.030761, 9.37398], [2.66921, 2.000601, 8.366599], [1.083643, 0.014955, 7.341267], [1.15164, 3.019645, 6.42762], [2.373036, 0.985242, 5.19449], [3.957436, 9.047829, 14.532093], [5.178831, 7.013427, 15.765223], [5.246828, -0.002508, 16.67887], [3.661261, 8.032471, 17.704202], [2.075346, 6.012623, 0.036377], [5.244146, 9.030761, 1.015001], [3.661261, 7.010914, 2.022382], [3.662428, 0.014955, 3.047714], [5.178831, 8.029957, 3.961361], [2.73604, 7.013427, 13.298964], [4.252443, 5.007804, 12.385317], [4.25361, 8.032471, 11.359985], [2.670725, 6.012623, 10.352604], [1.086325, 4.020448, 9.37398], [4.25361, 7.010914, 8.366599], [2.668043, 5.025268, 7.341267], [2.73604, 8.029957, 6.42762], [3.957436, 5.995555, 5.19449], [5.541836, 4.037517, 14.532093], [6.763231, 2.003115, 15.765223], [6.831228, 5.007804, 16.67887], [5.245661, 3.022158, 17.704202], [3.659746, 1.002311, 0.036377], [6.828546, 4.020448, 1.015001], [5.245661, 2.000601, 2.022382], [5.246828, 5.025268, 3.047714], [6.763231, 3.019645, 3.961361], [4.32044, 2.003115, 13.298964], [5.836843, -0.002508, 12.385317], [5.83801, 3.022158, 11.359985], [4.255125, 1.002311, 10.352604], [2.670725, 9.030761, 9.37398], [5.83801, 2.000601, 8.366599], [4.252443, 0.014955, 7.341267], [4.32044, 3.019645, 6.42762], [5.541836, 0.985242, 5.19449], [7.126236, 9.047829, 14.532093], [8.347631, 7.013427, 15.765223], [8.415628, -0.002508, 16.67887], [6.830061, 8.032471, 17.704202], [5.244146, 6.012623, 0.036377], [8.412946, 9.030761, 1.015001], [6.830061, 7.010914, 2.022382], [6.831228, 0.014955, 3.047714], [8.347631, 8.029957, 3.961361], [5.90484, 7.013427, 13.298964], [7.421243, 5.007804, 12.385317], [7.42241, 8.032471, 11.359985], [5.839525, 6.012623, 10.352604], [4.255125, 4.020448, 9.37398], [7.42241, 7.010914, 8.366599], [5.836843, 5.025268, 7.341267], [5.90484, 8.029957, 6.42762], [7.126236, 5.995555, 5.19449], [8.710636, 4.037517, 14.532093], [0.425631, 2.003115, 15.765223], [0.493628, 5.007804, 16.67887], [8.414461, 3.022158, 17.704202], [6.828546, 1.002311, 0.036377], [0.490946, 4.020448, 1.015001], [8.414461, 2.000601, 2.022382], [8.415628, 5.025268, 3.047714], [0.425631, 3.019645, 3.961361], [7.48924, 2.003115, 13.298964], [9.005643, -0.002508, 12.385317], [9.00681, 3.022158, 11.359985], [7.423925, 1.002311, 10.352604], [5.839525, 9.030761, 9.37398], [9.00681, 2.000601, 8.366599], [7.421243, 0.014955, 7.341267], [7.48924, 3.019645, 6.42762], [8.710636, 0.985242, 5.19449], [0.788636, 9.047829, 14.532093], [2.010031, 7.013427, 15.765223], [2.078028, -0.002508, 16.67887], [0.492461, 8.032471, 17.704202], [8.412946, 6.012623, 0.036377], [2.075346, 9.030761, 1.015001], [0.492461, 7.010914, 2.022382], [0.493628, 0.014955, 3.047714], [2.010031, 8.029957, 3.961361], [9.07364, 7.013427, 13.298964], [1.083643, 5.007804, 12.385317], [1.08481, 8.032471, 11.359985], [9.008325, 6.012623, 10.352604], [7.423925, 4.020448, 9.37398], [1.08481, 7.010914, 8.366599], [9.005643, 5.025268, 7.341267], [9.07364, 8.029957, 6.42762], [0.788636, 5.995555, 5.19449]]}}, {"cell": "Σ5(310) tilt boundary with one As", "site": "in place of one W, 0.2 Å from site 1, with like sites only 2.57 Å apart, 6 neighbours at 2.53–2.74 Å and the next at 3.04", "energy_from_the_grain_eV": -1.617, "k_mesh": [4, 3, 2], "energy_eV": -1117346.910896411, "stress_GPa": [[5.3856, -0.0868, -0.413], [-0.0868, 3.6019, -0.0252], [-0.413, -0.0252, 0.7668]], "total_site_moment_bohr_magnetons": 0.0, "start_made_by": "relaxation in the learned potential PET-OMat", "start_angstrom": {"symbols": ["W", "W", "W", "W", "W", "W", "W", "W", "W", "W", "W", "W", "W", "W", "W", "W", "W", "W", "W", "W", "W", "W", "W", "W", "W", "W", "W", "W", "W", "W", "W", "W", "W", "W", "W", "W", "W", "W", "W", "W", "W", "W", "W", "W", "W", "W", "W", "W", "W", "W", "W", "W", "W", "W", "W", "W", "W", "W", "W", "W", "W", "W", "W", "W", "W", "W", "W", "W", "W", "W", "W", "W", "W", "W", "W", "W", "W", "W", "W", "W", "W", "W", "W", "W", "W", "W", "W", "W", "W", "W", "W", "As", "W", "W", "W", "W", "W", "W", "W", "W", "W", "W", "W", "W", "W", "W", "W", "W"], "cell": [[9.5064, 0.0, 0.0], [0.0, 10.020625, 0.0], [0.0, 0.0, 18.675206]], "positions": [[2.369601, 3.968855, 14.541705], [3.632468, 1.994249, 15.779263], [3.688063, 4.996538, 16.680141], [2.095795, 3.018878, 17.702664], [0.510628, 0.999224, 0.034943], [3.680046, 4.014541, 1.020885], [2.091882, 1.998724, 2.024537], [2.09004, 5.029471, 3.037728], [3.60543, 3.021847, 3.964302], [1.127855, 1.997087, 13.296527], [2.647701, 0.002692, 12.382529], [2.649821, 3.030498, 11.36342], [1.069915, 1.000721, 10.356769], [8.993919, 9.032661, 9.379698], [2.655793, 2.002553, 8.372464], [1.073728, 0.015028, 7.346092], [1.140422, 3.021626, 6.435078], [2.375421, 0.989123, 5.200595], [4.000648, 9.14821, 14.50467], [5.208209, 7.028126, 15.786967], [5.274632, -0.001128, 16.701312], [3.687278, 8.032671, 17.727872], [2.098186, 6.006385, 0.039616], [5.264528, 9.030196, 1.025598], [3.679275, 7.010052, 2.033516], [3.673995, 0.014967, 3.053423], [5.192794, 8.030342, 3.964165], [2.674159, 7.014446, 13.364456], [4.217051, 5.028797, 12.413037], [4.220239, 8.029335, 11.389679], [2.651515, 6.017534, 10.373509], [1.07013, 4.024068, 9.385071], [4.238236, 7.014438, 8.380212], [2.656683, 5.027674, 7.35112], [2.726075, 8.029606, 6.434723], [3.959639, 5.996695, 5.202119], [5.540108, 4.042444, 14.536225], [6.787312, 2.00557, 15.775408], [6.844614, 5.007971, 16.681259], [5.267411, 3.028707, 17.710821], [3.679079, 1.004454, 0.044195], [6.848761, 4.020236, 1.016069], [5.262352, 1.999485, 2.026892], [5.259523, 5.025781, 3.05394], [6.777701, 3.022191, 3.963318], [4.294251, 2.008626, 13.298374], [5.815448, 0.006928, 12.389903], [5.818584, 3.029794, 11.366447], [4.239025, 1.003451, 10.357652], [2.655961, 9.02946, 9.38405], [5.824147, 2.004761, 8.372737], [4.241396, 0.016164, 7.346953], [4.308552, 3.023545, 6.435706], [5.544433, 0.991635, 5.201162], [7.125626, 9.075879, 14.528639], [8.321006, 7.014136, 15.751493], [8.44176, -0.009688, 16.682179], [6.853829, 8.031375, 17.713569], [5.260439, 6.010549, 0.04284], [8.435016, 9.027849, 1.014282], [6.847846, 7.009637, 2.021814], [6.846083, 0.015856, 3.059204], [8.362537, 8.028857, 3.960742], [5.880933, 7.025706, 13.307569], [7.394284, 5.013796, 12.397527], [7.40013, 8.039541, 11.360804], [5.817131, 6.017911, 10.366586], [4.237819, 4.026129, 9.386542], [7.407396, 7.013186, 8.374067], [5.825324, 5.028603, 7.350189], [5.893683, 8.030627, 6.435331], [7.128925, 5.997529, 5.20044], [8.715105, 4.050756, 14.542261], [0.440659, 1.99635, 15.768138], [0.521376, 5.013542, 16.680097], [8.437365, 3.02674, 17.704477], [6.850997, 0.994527, 0.044358], [0.506806, 4.014549, 1.017959], [8.431604, 1.998977, 2.023652], [8.429675, 5.02625, 3.049959], [0.439519, 3.021018, 3.96309], [7.471497, 2.010864, 13.301374], [8.989079, -0.002331, 12.393013], [8.987572, 3.025114, 11.365124], [7.406582, 1.007394, 10.353533], [5.822231, 9.034407, 9.37936], [8.993258, 2.003441, 8.371943], [7.41072, 0.015507, 7.346141], [7.477682, 3.022337, 6.434887], [8.713919, 0.988909, 5.198386], [0.801126, 9.065034, 14.506065], [2.08213, 7.053575, 15.815233], [2.108369, -0.000359, 16.664696], [0.526061, 8.016338, 17.671911], [8.439694, 6.013591, 0.030767], [2.089999, 9.025657, 1.010967], [0.506343, 7.012437, 2.022627], [0.506803, 0.014951, 3.049308], [2.021668, 8.028752, 3.963021], [9.02387, 7.025594, 13.28577], [1.059983, 5.013605, 12.410711], [1.07416, 8.025822, 11.375482], [8.990216, 6.014832, 10.359534], [7.406538, 4.025675, 9.382679], [1.071245, 7.012051, 8.375941], [8.994371, 5.027208, 7.347946], [9.063802, 8.029666, 6.432942], [0.791666, 5.994274, 5.199325]]}, "relaxed_by_dft_angstrom": {"symbols": ["W", "W", "W", "W", "W", "W", "W", "W", "W", "W", "W", "W", "W", "W", "W", "W", "W", "W", "W", "W", "W", "W", "W", "W", "W", "W", "W", "W", "W", "W", "W", "W", "W", "W", "W", "W", "W", "W", "W", "W", "W", "W", "W", "W", "W", "W", "W", "W", "W", "W", "W", "W", "W", "W", "W", "W", "W", "W", "W", "W", "W", "W", "W", "W", "W", "W", "W", "W", "W", "W", "W", "W", "W", "W", "W", "W", "W", "W", "W", "W", "W", "W", "W", "W", "W", "W", "W", "W", "W", "W", "W", "As", "W", "W", "W", "W", "W", "W", "W", "W", "W", "W", "W", "W", "W", "W", "W", "W"], "cell": [[9.5064, 0.0, 0.0], [0.0, 10.020625, 0.0], [0.0, 0.0, 18.675206]], "positions": [[2.366508, 3.982824, 14.542727], [3.618908, 1.993964, 15.774708], [3.694781, 5.005206, 16.678849], [2.09068, 3.01903, 17.694546], [0.511555, 1.003393, 0.032376], [3.674977, 4.020286, 1.017641], [2.087126, 2.003202, 2.021997], [2.085656, 5.034248, 3.028476], [3.594362, 3.024622, 3.96423], [1.139448, 2.000927, 13.301706], [2.648205, -0.000531, 12.385618], [2.654666, 3.027557, 11.36805], [1.072101, 0.998965, 10.359654], [8.996784, 9.031658, 9.381559], [2.659174, 2.000581, 8.375202], [1.076052, 0.015873, 7.348355], [1.143591, 3.021516, 6.436489], [2.371689, 0.988123, 5.200862], [4.012426, 9.119476, 14.495768], [5.22361, 7.042106, 15.794106], [5.275167, 0.005825, 16.700056], [3.694561, 8.047408, 17.740344], [2.093957, 6.012634, 0.021207], [5.266096, 9.037557, 1.034348], [3.673887, 7.011803, 2.032397], [3.671397, 0.020121, 3.053309], [5.183315, 8.031843, 3.966288], [2.661186, 6.999478, 13.369649], [4.212168, 5.023757, 12.420199], [4.221048, 8.02619, 11.390896], [2.653173, 6.015722, 10.37959], [1.073478, 4.021731, 9.38398], [4.242281, 7.014485, 8.381982], [2.658654, 5.027664, 7.354882], [2.729002, 8.029026, 6.435723], [3.954929, 5.994693, 5.197819], [5.540777, 4.029446, 14.535425], [6.776935, 2.001951, 15.772588], [6.84153, 5.009875, 16.680131], [5.261081, 3.030504, 17.706372], [3.675958, 1.00921, 0.041298], [6.844933, 4.022179, 1.012629], [5.257889, 2.004702, 2.025899], [5.256156, 5.026817, 3.054168], [6.772299, 3.02579, 3.962471], [4.307074, 2.005767, 13.301655], [5.820045, 0.002781, 12.390471], [5.821836, 3.026061, 11.367356], [4.239511, 1.001174, 10.360387], [2.655816, 9.027979, 9.386869], [5.827075, 2.00277, 8.372634], [4.245056, 0.016649, 7.347795], [4.309547, 3.024208, 6.434177], [5.539898, 0.995064, 5.202897], [7.129028, 9.074648, 14.524212], [8.3142, 7.017483, 15.752754], [8.439155, -0.006049, 16.679184], [6.85325, 8.035033, 17.71594], [5.263634, 6.013584, 0.047294], [8.429854, 9.03481, 1.017463], [6.844724, 7.011745, 2.023457], [6.84483, 0.018196, 3.062259], [8.36153, 8.027462, 3.959013], [5.883796, 7.020606, 13.307199], [7.389622, 5.007667, 12.392767], [7.399849, 8.037526, 11.361999], [5.817381, 6.015053, 10.36519], [4.239953, 4.025213, 9.387866], [7.411489, 7.014061, 8.371678], [5.825648, 5.027791, 7.348743], [5.898354, 8.028602, 6.434568], [7.127605, 5.995796, 5.200961], [8.720661, 4.050389, 14.537592], [0.433844, 1.999352, 15.766895], [0.522635, 5.019555, 16.66571], [8.433146, 3.032049, 17.700033], [6.850041, 0.999418, 0.043765], [0.505215, 4.019543, 1.014241], [8.428969, 2.003163, 2.022667], [8.425046, 5.026777, 3.046163], [0.435346, 3.024843, 3.96498], [7.484134, 2.008624, 13.300685], [8.995491, -0.004596, 12.404115], [8.993122, 3.02177, 11.364103], [7.409023, 1.003271, 10.35352], [5.825495, 9.033833, 9.381319], [8.997208, 2.00206, 8.37351], [7.415209, 0.015878, 7.345542], [7.47748, 3.019591, 6.436328], [8.71075, 0.991911, 5.195525], [0.802942, 9.005836, 14.511406], [2.137224, 7.072043, 15.846108], [2.108605, -0.008479, 16.664443], [0.515402, 8.022243, 17.679167], [8.435408, 6.014229, 0.026776], [2.08644, 9.0345, 1.015193], [0.504191, 7.014083, 2.02183], [0.504443, 0.018292, 3.049006], [2.020211, 8.031161, 3.965069], [9.002692, 7.017128, 13.277855], [1.044126, 5.006639, 12.40623], [1.074598, 8.025521, 11.374795], [8.990107, 6.011594, 10.354789], [7.408048, 4.025416, 9.381044], [1.074833, 7.010168, 8.37513], [8.996054, 5.026343, 7.343732], [9.071403, 8.031233, 6.430403], [0.790453, 5.991969, 5.194983]]}}, {"cell": "Σ5(310) tilt boundary with one As", "site": "interstitial, 8 neighbours at 2.42–2.58 Å and the next at 3.31", "energy_from_the_grain_eV": -1.331, "k_mesh": [4, 3, 2], "energy_eV": -1127743.8235549636, "stress_GPa": [[3.1694, 0.0, 0.9668], [0.0, 1.5836, 0.0], [0.9668, 0.0, -2.5521]], "total_site_moment_bohr_magnetons": 0.0, "start_made_by": "relaxation in the learned potential PET-OMat", "start_angstrom": {"symbols": ["W", "W", "W", "W", "W", "W", "W", "W", "W", "W", "W", "W", "W", "W", "W", "W", "W", "W", "W", "W", "W", "W", "W", "W", "W", "W", "W", "W", "W", "W", "W", "W", "W", "W", "W", "W", "W", "W", "W", "W", "W", "W", "W", "W", "W", "W", "W", "W", "W", "W", "W", "W", "W", "W", "W", "W", "W", "W", "W", "W", "W", "W", "W", "W", "W", "W", "W", "W", "W", "W", "W", "W", "W", "W", "W", "W", "W", "W", "W", "W", "W", "W", "W", "W", "W", "W", "W", "W", "W", "W", "W", "W", "W", "W", "W", "W", "W", "W", "W", "W", "W", "W", "W", "W", "W", "W", "W", "W", "As"], "cell": [[9.5064, 0.0, 0.0], [0.0, 10.020625, 0.0], [0.0, 0.0, 18.675206]], "positions": [[2.374656, 4.035084, 14.537172], [3.634887, 2.006258, 15.769704], [3.703749, 5.009297, 16.662434], [2.123522, 3.026198, 17.694043], [0.543699, 1.014456, 0.005078], [3.719638, 4.024402, 0.990752], [2.148688, 2.016145, 1.998188], [2.137346, 5.027184, 3.011062], [3.685422, 3.063904, 3.92996], [1.117178, 2.007377, 13.308198], [2.630774, 0.001261, 12.406529], [2.626408, 3.027354, 11.379194], [1.036289, 1.014456, 10.39483], [8.940741, 9.033224, 9.424773], [2.62053, 2.017989, 8.397723], [1.025871, 0.05803, 7.507991], [1.075334, 3.046944, 6.456807], [2.469949, 1.119973, 5.20913], [3.959518, 9.047808, 14.537304], [5.219638, 7.016684, 15.769388], [5.288219, 0.001745, 16.667242], [3.712597, 8.03834, 17.685107], [2.129028, 6.010187, 0.007021], [5.309332, 9.038577, 0.99569], [3.763563, 6.993413, 1.950887], [3.746104, 0.037199, 3.026652], [5.261999, 8.035159, 3.946703], [2.700227, 7.017336, 13.305286], [4.213045, 5.008392, 12.409335], [4.208469, 8.037378, 11.382433], [2.622975, 6.012673, 10.379825], [1.035778, 4.023323, 9.402236], [4.194421, 7.010814, 8.401215], [2.616522, 5.028968, 7.358384], [2.680961, 7.983103, 6.459644], [3.976053, 5.993967, 5.196357], [5.543194, 4.032767, 14.537556], [6.802844, 2.005679, 15.771817], [6.873344, 5.008392, 16.665778], [5.293993, 3.025761, 17.695647], [3.716388, 1.008349, 0.021893], [6.88499, 4.02531, 1.003176], [5.312014, 2.011538, 2.008196], [5.312565, 5.033039, 3.032093], [6.822943, 3.036898, 3.960007], [4.283545, 2.005679, 13.303297], [5.79817, 0.001745, 12.407871], [5.792395, 3.025761, 11.379466], [4.204067, 1.007686, 10.372756], [2.622171, 9.032592, 9.40866], [5.774374, 2.011538, 8.391711], [4.192521, 0.015474, 7.357174], [4.263446, 3.036898, 6.439901], [5.543194, 0.971449, 5.199953], [7.126871, 9.047808, 14.537809], [8.386162, 7.017336, 15.769828], [8.455615, 0.001261, 16.668584], [6.877919, 8.037378, 17.69268], [5.307037, 6.007387, 0.008715], [8.464217, 9.032592, 0.991248], [6.891967, 7.010814, 1.998692], [6.893868, 0.015474, 3.042732], [8.405428, 7.983103, 3.940264], [5.866751, 7.016684, 13.305726], [7.38264, 5.009297, 12.412679], [7.373791, 8.03834, 11.390006], [5.779351, 6.007387, 10.391193], [4.201398, 4.02531, 9.396732], [7.322825, 6.993413, 8.449019], [5.773824, 5.033039, 7.367814], [5.82439, 8.035159, 6.453205], [7.110336, 5.993967, 5.20355], [8.711733, 4.035084, 14.537941], [0.462811, 2.007377, 15.766916], [0.532541, 5.009505, 16.665622], [8.45998, 3.027354, 17.695918], [6.882321, 1.007686, 0.027152], [0.54421, 4.023323, 0.997672], [8.465858, 2.017989, 2.002183], [8.469867, 5.028968, 3.041523], [0.504655, 3.046944, 3.943101], [7.451502, 2.006258, 13.30541], [8.966725, 0.00193, 12.411428], [8.962866, 3.026198, 11.38107], [7.37, 1.008349, 10.378015], [5.777056, 9.038577, 9.404218], [8.9377, 2.016145, 8.401719], [7.340285, 0.037199, 7.373255], [7.400967, 3.063904, 6.469948], [8.61644, 1.119973, 5.190777], [0.789994, 9.046189, 14.537556], [2.048106, 7.015727, 15.766422], [2.119664, 0.00193, 16.663685], [0.539514, 8.037661, 17.692097], [8.463413, 6.012673, 0.020083], [2.145647, 9.033224, 0.975135], [0.55381, 7.00429, 1.982795], [0.554118, 0.05803, 2.891916], [2.228378, 7.925948, 3.825268], [9.038283, 7.015727, 13.308692], [1.047448, 5.009505, 12.40949], [1.040474, 8.037661, 11.383016], [8.95736, 6.010187, 10.392887], [7.36675, 4.024402, 9.409156], [1.026178, 7.00429, 8.417112], [8.949043, 5.027184, 7.388845], [8.858011, 7.925948, 6.57464], [0.789994, 5.91934, 5.199953], [0.789994, 9.226844, 5.199953]]}, "relaxed_by_dft_angstrom": {"symbols": ["W", "W", "W", "W", "W", "W", "W", "W", "W", "W", "W", "W", "W", "W", "W", "W", "W", "W", "W", "W", "W", "W", "W", "W", "W", "W", "W", "W", "W", "W", "W", "W", "W", "W", "W", "W", "W", "W", "W", "W", "W", "W", "W", "W", "W", "W", "W", "W", "W", "W", "W", "W", "W", "W", "W", "W", "W", "W", "W", "W", "W", "W", "W", "W", "W", "W", "W", "W", "W", "W", "W", "W", "W", "W", "W", "W", "W", "W", "W", "W", "W", "W", "W", "W", "W", "W", "W", "W", "W", "W", "W", "W", "W", "W", "W", "W", "W", "W", "W", "W", "W", "W", "W", "W", "W", "W", "W", "W", "As"], "cell": [[9.5064, 0.0, 0.0], [0.0, 10.020625, 0.0], [0.0, 0.0, 18.675206]], "positions": [[2.371853, 4.038502, 14.539171], [3.613611, 2.006, 15.764988], [3.688952, 5.008171, 16.66189], [2.105209, 3.025705, 17.692218], [0.527297, 1.012325, 0.010996], [3.703542, 4.026859, 0.987999], [2.127248, 2.018209, 2.005367], [2.118112, 5.023772, 3.005713], [3.663224, 3.06443, 3.93047], [1.13776, 2.005763, 13.30787], [2.644849, -0.00027, 12.404044], [2.645597, 3.027726, 11.382227], [1.052691, 1.012325, 10.388911], [8.954243, 9.031737, 9.427489], [2.641031, 2.021887, 8.394435], [1.029766, 0.059312, 7.503293], [1.104331, 3.0501, 6.454595], [2.486924, 1.096441, 5.220734], [3.959359, 9.057193, 14.53758], [5.19501, 7.02003, 15.764308], [5.273815, 0.002563, 16.668861], [3.694285, 8.039125, 17.682535], [2.113446, 6.008601, 0.004392], [5.296665, 9.039542, 0.994853], [3.749381, 6.986357, 1.945588], [3.732419, 0.037309, 3.01819], [5.234792, 8.024136, 3.948039], [2.72176, 7.017304, 13.310261], [4.229364, 5.008787, 12.409361], [4.2274, 8.038463, 11.384934], [2.639531, 6.013972, 10.379295], [1.054715, 4.024157, 9.404683], [4.209489, 7.015187, 8.391865], [2.633357, 5.032497, 7.356938], [2.667346, 7.995124, 6.451964], [3.973315, 5.985386, 5.197553], [5.543194, 4.029767, 14.537557], [6.785651, 2.005606, 15.772196], [6.857025, 5.008787, 16.665752], [5.277174, 3.025793, 17.693343], [3.697861, 1.009978, 0.020967], [6.867867, 4.026174, 1.002895], [5.290283, 2.012808, 2.01335], [5.296356, 5.031775, 3.034012], [6.804364, 3.036633, 3.960622], [4.300738, 2.005606, 13.302918], [5.812573, 0.002563, 12.406252], [5.809215, 3.025793, 11.38177], [4.219196, 1.008147, 10.370908], [2.635528, 9.035151, 9.40697], [5.796106, 2.012808, 8.386557], [4.201608, 0.016453, 7.353347], [4.282025, 3.036633, 6.439286], [5.543194, 0.963545, 5.199954], [7.12703, 9.057193, 14.537533], [8.364629, 7.017304, 15.764852], [8.44154, -0.00027, 16.671069], [6.858989, 8.038463, 17.690179], [5.292103, 6.010837, 0.008085], [8.450861, 9.035151, 0.992937], [6.8769, 7.015187, 2.008043], [6.884781, 0.016453, 3.04656], [8.419043, 7.995124, 3.947943], [5.891379, 7.02003, 13.310805], [7.397437, 5.008171, 12.413224], [7.392104, 8.039125, 11.392579], [5.794286, 6.010837, 10.391822], [4.218521, 4.026174, 9.397012], [7.337007, 6.986357, 8.45432], [5.790033, 5.031775, 7.365895], [5.851596, 8.024136, 6.451869], [7.113074, 5.985386, 5.202355], [8.714536, 4.038502, 14.535942], [0.442228, 2.005763, 15.767243], [0.515977, 5.009138, 16.667156], [8.440792, 3.027726, 17.692886], [6.867193, 1.008147, 0.029], [0.525273, 4.024157, 0.995224], [8.445357, 2.021887, 2.005472], [8.453032, 5.032497, 3.042969], [0.475658, 3.0501, 3.945312], [7.472778, 2.006, 13.310125], [8.981096, 0.001295, 12.414037], [8.98118, 3.025705, 11.382896], [7.388527, 1.009978, 10.37894], [5.789723, 9.039542, 9.405054], [8.95914, 2.018209, 8.394541], [7.353969, 0.037309, 7.381718], [7.423165, 3.06443, 6.469437], [8.599464, 1.096441, 5.179173], [0.789994, 9.046231, 14.537557], [2.027685, 7.015251, 15.764434], [2.105293, 0.001295, 16.661077], [0.521011, 8.038891, 17.688503], [8.446857, 6.013972, 0.020612], [2.132146, 9.031737, 0.972419], [0.538458, 7.007482, 1.97939], [0.550223, 0.059312, 2.896615], [2.244395, 7.910266, 3.807402], [9.058703, 7.015251, 13.310679], [1.064012, 5.009138, 12.407957], [1.058977, 8.038891, 11.386611], [8.972942, 6.008601, 10.395516], [7.382847, 4.026859, 9.411909], [1.041531, 7.007482, 8.420517], [8.968277, 5.023772, 7.394194], [8.841993, 7.910266, 6.592505], [0.789994, 5.932475, 5.199954], [0.789994, 9.24625, 5.199954]]}}, {"cell": "Σ5(310) tilt boundary with one As", "site": "in place of one W, 0.5 Å from site 2, 8 neighbours at 2.62–3.00 Å and the next at 3.22", "energy_from_the_grain_eV": -1.303, "k_mesh": [4, 3, 2], "energy_eV": -1117346.5992783022, "stress_GPa": [[5.42, 0.0511, -0.8525], [0.0511, 3.4172, 0.1294], [-0.8525, 0.1294, 0.182]], "total_site_moment_bohr_magnetons": 0.0, "start_made_by": "relaxation in the learned potential PET-OMat", "start_angstrom": {"symbols": ["W", "W", "W", "W", "W", "W", "W", "W", "W", "W", "W", "W", "W", "W", "W", "W", "W", "W", "W", "W", "W", "W", "W", "W", "W", "W", "W", "W", "W", "W", "W", "W", "W", "W", "W", "W", "W", "W", "W", "W", "W", "W", "W", "W", "W", "W", "W", "W", "W", "W", "W", "W", "W", "W", "W", "W", "W", "W", "W", "W", "W", "W", "W", "W", "W", "W", "W", "W", "W", "W", "W", "As", "W", "W", "W", "W", "W", "W", "W", "W", "W", "W", "W", "W", "W", "W", "W", "W", "W", "W", "W", "W", "W", "W", "W", "W", "W", "W", "W", "W", "W", "W", "W", "W", "W", "W", "W", "W"], "cell": [[9.5064, 0.0, 0.0], [0.0, 10.020625, 0.0], [0.0, 0.0, 18.675206]], "positions": [[2.371614, 4.043999, 14.537722], [3.565363, 2.010129, 15.7648], [3.627452, 5.014692, 16.680463], [2.036788, 3.029342, 17.704902], [0.446213, 1.012901, 0.046556], [3.612568, 4.029122, 1.018837], [2.023612, 2.013796, 2.032492], [2.010351, 5.037052, 3.044252], [3.548867, 3.031662, 3.966835], [1.178822, 2.001683, 13.309557], [2.697488, -0.000759, 12.384475], [2.708873, 3.020095, 11.369465], [1.132063, 1.002991, 10.358601], [9.060211, 9.036553, 9.390335], [2.721428, 2.004297, 8.362942], [1.127543, 0.015039, 7.349144], [1.192166, 3.022314, 6.429802], [2.374211, 0.989092, 5.198099], [3.955009, 9.060133, 14.535387], [5.145859, 7.022614, 15.759658], [5.215196, 0.007149, 16.681555], [3.61605, 8.04373, 17.700921], [2.021718, 6.023524, 0.041679], [5.187138, 9.048137, 1.006408], [3.590412, 7.02388, 2.013622], [3.611278, 0.027252, 3.045741], [5.08316, 8.058562, 3.954287], [2.767998, 7.016145, 13.307815], [4.280994, 5.008253, 12.386682], [4.292907, 8.032905, 11.358345], [2.723852, 6.014503, 10.355458], [1.142324, 4.012154, 9.395622], [4.326521, 7.010627, 8.343807], [2.723617, 5.026717, 7.352896], [2.795168, 8.029498, 6.421791], [3.913205, 6.001955, 5.155677], [5.539064, 4.043289, 14.535805], [6.736048, 2.01097, 15.766409], [6.799517, 5.016336, 16.680371], [5.207337, 3.030291, 17.707316], [3.612061, 1.01453, 0.038188], [6.780833, 4.034392, 1.014332], [5.20092, 2.006165, 2.028283], [5.155755, 5.040261, 3.001306], [6.702977, 3.041139, 3.973547], [4.347641, 2.001613, 13.305197], [5.863119, -0.001901, 12.379201], [5.871349, 3.021097, 11.361633], [4.295688, 1.001659, 10.348075], [2.724074, 9.029649, 9.370013], [5.882589, 1.995141, 8.359282], [4.302554, 0.00437, 7.323126], [4.383114, 3.04628, 6.414685], [5.541845, 0.986131, 5.200918], [7.123185, 9.060718, 14.536961], [8.316311, 7.023689, 15.765664], [8.384229, 0.005746, 16.689038], [6.789019, 8.043128, 17.705017], [5.189246, 6.024195, 0.016039], [8.362528, 9.039343, 1.029573], [6.742036, 7.034897, 1.995754], [6.787506, 0.022901, 3.052844], [8.194005, 7.989133, 4.006377], [5.931684, 7.017049, 13.305471], [7.447011, 5.009451, 12.392634], [7.459064, 8.034389, 11.367426], [5.879247, 6.011068, 10.360774], [4.302487, 4.01861, 9.369593], [7.499483, 7.02663, 8.420692], [5.924666, 5.048255, 7.336718], [6.069963, 7.923842, 6.355918], [7.470922, 5.795607, 5.374311], [8.708536, 4.04218, 14.539567], [0.396576, 2.009617, 15.76859], [0.460843, 5.014653, 16.684385], [8.375959, 3.031194, 17.712377], [6.786501, 1.014214, 0.040611], [0.443311, 4.02829, 1.019077], [8.363053, 2.012629, 2.037659], [8.323694, 5.059551, 3.034874], [0.368619, 3.043168, 3.974058], [7.5123, 2.001997, 13.30762], [9.032539, 0.000121, 12.38962], [9.042078, 3.0201, 11.371118], [7.4609, 1.001804, 10.356819], [5.882887, 9.026062, 9.357728], [9.051636, 1.99202, 8.378577], [7.456501, -0.000331, 7.339381], [7.547955, 2.991652, 6.442398], [8.714402, 0.981693, 5.200627], [0.786494, 9.059854, 14.53857], [1.975333, 7.021678, 15.764031], [2.044948, 0.005625, 16.686314], [0.449618, 8.041204, 17.712077], [8.366424, 6.022804, 0.035031], [2.01945, 9.039202, 1.023991], [0.415348, 7.02522, 2.045228], [0.43704, 0.017133, 3.062382], [1.939673, 8.039996, 3.972675], [9.102672, 7.016513, 13.312775], [1.114772, 5.008956, 12.395382], [1.127289, 8.035648, 11.371103], [9.061571, 6.011265, 10.38727], [7.462812, 4.020548, 9.388355], [1.151042, 7.01538, 8.388251], [9.094643, 5.015478, 7.431918], [9.148796, 8.053128, 6.448465], [0.810974, 5.980472, 5.233877]]}, "relaxed_by_dft_angstrom": {"symbols": ["W", "W", "W", "W", "W", "W", "W", "W", "W", "W", "W", "W", "W", "W", "W", "W", "W", "W", "W", "W", "W", "W", "W", "W", "W", "W", "W", "W", "W", "W", "W", "W", "W", "W", "W", "W", "W", "W", "W", "W", "W", "W", "W", "W", "W", "W", "W", "W", "W", "W", "W", "W", "W", "W", "W", "W", "W", "W", "W", "W", "W", "W", "W", "W", "W", "W", "W", "W", "W", "W", "W", "As", "W", "W", "W", "W", "W", "W", "W", "W", "W", "W", "W", "W", "W", "W", "W", "W", "W", "W", "W", "W", "W", "W", "W", "W", "W", "W", "W", "W", "W", "W", "W", "W", "W", "W", "W", "W"], "cell": [[9.5064, 0.0, 0.0], [0.0, 10.020625, 0.0], [0.0, 0.0, 18.675206]], "positions": [[2.373388, 4.047459, 14.536914], [3.570687, 2.010364, 15.765315], [3.629873, 5.015125, 16.684451], [2.039977, 3.028897, 17.707059], [0.451054, 1.009823, 0.044145], [3.623004, 4.031752, 1.023273], [2.031318, 2.014225, 2.032807], [2.018779, 5.03899, 3.046682], [3.568122, 3.029232, 3.968455], [1.17637, 2.004348, 13.310018], [2.694999, -0.001198, 12.381651], [2.705792, 3.019483, 11.368663], [1.125216, 1.004406, 10.355182], [9.051775, 9.042086, 9.38632], [2.713084, 2.002968, 8.362675], [1.116533, 0.015425, 7.346365], [1.175578, 3.019932, 6.423249], [2.373846, 0.987717, 5.197205], [3.956574, 9.062265, 14.532586], [5.148305, 7.024649, 15.76077], [5.217398, 0.006685, 16.685888], [3.618698, 8.04403, 17.702457], [2.02702, 6.025144, 0.040195], [5.193509, 9.051444, 1.009412], [3.592731, 7.02702, 2.013418], [3.622574, 0.026457, 3.04424], [5.084086, 8.055257, 3.96649], [2.764888, 7.01865, 13.309336], [4.278422, 5.007387, 12.386429], [4.288254, 8.030819, 11.357358], [2.718819, 6.016777, 10.359799], [1.136325, 4.01535, 9.395068], [4.321998, 7.004137, 8.341727], [2.707877, 5.026433, 7.353967], [2.788886, 8.032907, 6.423473], [3.8942, 6.000685, 5.153067], [5.539834, 4.042871, 14.535711], [6.739273, 2.00842, 15.765524], [6.802492, 5.016406, 16.678108], [5.211471, 3.030567, 17.707119], [3.618402, 1.016345, 0.041267], [6.790487, 4.034305, 1.012757], [5.211127, 2.007248, 2.029826], [5.170698, 5.042958, 3.003108], [6.724144, 3.035177, 3.972742], [4.345491, 2.000807, 13.306699], [5.8615, -0.004266, 12.375268], [5.867943, 3.020101, 11.363227], [4.290129, 0.999927, 10.348923], [2.717653, 9.030609, 9.368542], [5.873597, 2.000412, 8.356876], [4.295593, 0.005278, 7.323596], [4.362839, 3.049077, 6.414769], [5.529269, 0.996575, 5.193908], [7.122389, 9.06185, 14.532899], [8.317271, 7.023424, 15.76562], [8.386706, 0.005976, 16.690868], [6.792205, 8.043319, 17.704217], [5.196551, 6.027103, 0.017536], [8.365789, 9.037783, 1.032581], [6.738817, 7.034847, 2.000715], [6.800295, 0.01344, 3.060226], [8.192661, 7.965713, 4.018218], [5.930506, 7.017552, 13.305352], [7.444144, 5.008376, 12.392223], [7.454947, 8.033062, 11.364395], [5.874485, 6.010158, 10.359477], [4.293879, 4.015327, 9.374334], [7.499612, 7.025068, 8.408766], [5.912535, 5.046173, 7.33417], [6.053234, 7.904033, 6.348518], [7.516865, 5.807556, 5.404759], [8.70738, 4.041493, 14.538166], [0.402076, 2.009759, 15.769038], [0.462969, 5.015888, 16.684081], [8.378023, 3.032036, 17.710051], [6.791946, 1.014687, 0.041906], [0.45124, 4.026901, 1.014413], [8.372549, 2.014094, 2.034967], [8.325663, 5.05625, 3.031921], [0.385604, 3.042579, 3.967346], [7.509504, 2.001688, 13.308389], [9.030055, -0.001424, 12.386912], [9.037647, 3.018858, 11.371207], [7.454812, 1.003424, 10.353512], [5.878863, 9.027428, 9.354814], [9.042241, 1.995887, 8.375291], [7.442182, -0.003574, 7.330057], [7.529743, 2.988217, 6.443148], [8.72124, 0.99954, 5.199545], [0.786131, 9.05775, 14.538514], [1.978494, 7.022216, 15.764835], [2.04703, 0.005943, 16.688075], [0.453039, 8.039547, 17.712398], [8.372503, 6.022967, 0.03546], [2.023342, 9.040385, 1.024378], [0.417978, 7.019958, 2.050758], [0.443932, 0.017972, 3.059638], [1.941406, 8.046117, 3.971209], [9.099399, 7.018782, 13.312563], [1.112049, 5.00793, 12.391721], [1.122136, 8.035329, 11.37094], [9.055941, 6.012627, 10.384061], [7.452584, 4.0191, 9.38813], [1.148502, 7.021933, 8.393353], [9.081402, 5.019014, 7.427259], [9.144284, 8.0491, 6.44952], [0.835622, 5.98141, 5.241372]]}}, {"cell": "clean Σ5(210) tilt boundary", "k_mesh": [4, 5, 2], "energy_eV": -873348.3189772194, "stress_GPa": [[3.3706, -0.0, -0.0], [-0.0, 5.5311, -0.2072], [-0.0, -0.2072, -0.4242]], "total_site_moment_bohr_magnetons": 0.0, "start_made_by": "relaxation in the learned potential PET-OMat", "start_angstrom": {"symbols": ["W", "W", "W", "W", "W", "W", "W", "W", "W", "W", "W", "W", "W", "W", "W", "W", "W", "W", "W", "W", "W", "W", "W", "W", "W", "W", "W", "W", "W", "W", "W", "W", "W", "W", "W", "W", "W", "W", "W", "W", "W", "W", "W", "W", "W", "W", "W", "W", "W", "W", "W", "W", "W", "W", "W", "W", "W", "W", "W", "W", "W", "W", "W", "W", "W", "W", "W", "W", "W", "W", "W", "W", "W", "W", "W", "W", "W", "W", "W", "W", "W", "W", "W", "W"], "cell": [[9.5064, 0.0, 0.0], [0.0, 7.085652, -0.0], [0.0, 3.306638, 20.520443]], "positions": [[3.970209, 3.600212, 15.519647], [0.779628, 8.123897, 16.835357], [2.358479, 5.814654, 17.08991], [0.761426, 3.705088, 18.057112], [2.355851, 8.637612, 18.879548], [0.770476, 6.485884, 19.421484], [2.352271, 4.395196, 20.117152], [0.767871, 5.997324, 0.43363], [2.354876, 3.906635, 1.129298], [0.771451, 1.754907, 1.671234], [2.345826, 6.687431, 2.49367], [0.774079, 4.577866, 3.460872], [2.364028, 2.268622, 3.715425], [8.723409, 6.792307, 5.031135], [2.373225, 8.440734, 14.781387], [0.788469, 6.260238, 14.281491], [2.377151, 4.167662, 13.43645], [0.790632, 9.103131, 12.713477], [2.374877, 6.957608, 12.073892], [0.790309, 4.85036, 11.343354], [2.374733, 2.725587, 10.60598], [0.790333, 7.666932, 9.944802], [2.374709, 5.542159, 9.207428], [0.790477, 3.434911, 8.47689], [2.375032, 1.289388, 7.837305], [0.792751, 6.224857, 7.114332], [2.372869, 4.132281, 6.269291], [0.788825, 1.951785, 5.769395], [7.139009, 3.600212, 15.519647], [3.948428, 8.123897, 16.835357], [5.527279, 5.814654, 17.08991], [3.930226, 3.705088, 18.057112], [5.524651, 8.637612, 18.879548], [3.939276, 6.485884, 19.421484], [5.521071, 4.395196, 20.117152], [3.936671, 5.997324, 0.43363], [5.523676, 3.906635, 1.129298], [3.940251, 1.754907, 1.671234], [5.514626, 6.687431, 2.49367], [3.942879, 4.577866, 3.460872], [5.532828, 2.268622, 3.715425], [2.385809, 6.792307, 5.031135], [5.542025, 8.440734, 14.781387], [3.957269, 6.260238, 14.281491], [5.545951, 4.167662, 13.43645], [3.959432, 9.103131, 12.713477], [5.543677, 6.957608, 12.073892], [3.959109, 4.85036, 11.343354], [5.543533, 2.725587, 10.60598], [3.959133, 7.666932, 9.944802], [5.543509, 5.542159, 9.207428], [3.959277, 3.434911, 8.47689], [5.543832, 1.289388, 7.837305], [3.961551, 6.224857, 7.114332], [5.541669, 4.132281, 6.269291], [3.957625, 1.951785, 5.769395], [0.801409, 3.600212, 15.519647], [7.117228, 8.123897, 16.835357], [8.696079, 5.814654, 17.08991], [7.099026, 3.705088, 18.057112], [8.693451, 8.637612, 18.879548], [7.108076, 6.485884, 19.421484], [8.689871, 4.395196, 20.117152], [7.105471, 5.997324, 0.43363], [8.692476, 3.906635, 1.129298], [7.109051, 1.754907, 1.671234], [8.683426, 6.687431, 2.49367], [7.111679, 4.577866, 3.460872], [8.701628, 2.268622, 3.715425], [5.554609, 6.792307, 5.031135], [8.710825, 8.440734, 14.781387], [7.126069, 6.260238, 14.281491], [8.714751, 4.167662, 13.43645], [7.128232, 9.103131, 12.713477], [8.712477, 6.957608, 12.073892], [7.127909, 4.85036, 11.343354], [8.712333, 2.725587, 10.60598], [7.127933, 7.666932, 9.944802], [8.712309, 5.542159, 9.207428], [7.128077, 3.434911, 8.47689], [8.712632, 1.289388, 7.837305], [7.130351, 6.224857, 7.114332], [8.710469, 4.132281, 6.269291], [7.126425, 1.951785, 5.769395]]}, "relaxed_by_dft_angstrom": {"symbols": ["W", "W", "W", "W", "W", "W", "W", "W", "W", "W", "W", "W", "W", "W", "W", "W", "W", "W", "W", "W", "W", "W", "W", "W", "W", "W", "W", "W", "W", "W", "W", "W", "W", "W", "W", "W", "W", "W", "W", "W", "W", "W", "W", "W", "W", "W", "W", "W", "W", "W", "W", "W", "W", "W", "W", "W", "W", "W", "W", "W", "W", "W", "W", "W", "W", "W", "W", "W", "W", "W", "W", "W", "W", "W", "W", "W", "W", "W", "W", "W", "W", "W", "W", "W"], "cell": [[9.5064, 0.0, 0.0], [0.0, 7.085652, 0.0], [0.0, 3.306638, 20.520443]], "positions": [[3.996915, 3.588903, 15.539296], [0.775267, 8.171619, 16.817255], [2.34788, 5.810677, 17.122332], [0.736823, 3.701571, 18.064305], [2.341086, 8.6205, 18.886133], [0.757346, 6.487982, 19.422564], [2.335511, 4.38627, 20.125752], [0.751111, 6.006249, 0.42503], [2.341746, 3.904537, 1.128218], [0.756686, 1.772019, 1.664649], [2.321223, 6.690948, 2.486477], [0.76348, 4.581842, 3.42845], [2.359667, 2.2209, 3.733527], [8.750115, 6.803617, 5.011486], [2.380183, 8.383916, 14.762069], [0.794782, 6.221426, 14.262288], [2.389247, 4.145923, 13.441897], [0.799712, 9.100869, 12.711982], [2.382005, 6.95183, 12.055969], [0.797826, 4.84338, 11.342468], [2.383155, 2.723658, 10.603787], [0.798755, 7.668861, 9.946995], [2.382226, 5.549139, 9.208314], [0.797605, 3.440689, 8.494813], [2.384112, 1.29165, 7.8388], [0.804847, 6.246596, 7.108885], [2.379182, 4.171093, 6.288494], [0.795783, 2.008603, 5.788713], [7.165715, 3.588903, 15.539296], [3.944067, 8.171619, 16.817255], [5.51668, 5.810677, 17.122332], [3.905623, 3.701571, 18.064305], [5.509886, 8.6205, 18.886133], [3.926146, 6.487982, 19.422564], [5.504311, 4.38627, 20.125752], [3.919911, 6.006249, 0.42503], [5.510546, 3.904537, 1.128218], [3.925486, 1.772019, 1.664649], [5.490023, 6.690948, 2.486477], [3.93228, 4.581842, 3.42845], [5.528467, 2.2209, 3.733527], [2.412515, 6.803617, 5.011486], [5.548983, 8.383916, 14.762069], [3.963582, 6.221426, 14.262288], [5.558047, 4.145923, 13.441897], [3.968512, 9.100869, 12.711982], [5.550805, 6.95183, 12.055969], [3.966626, 4.84338, 11.342468], [5.551955, 2.723658, 10.603787], [3.967555, 7.668861, 9.946995], [5.551026, 5.549139, 9.208314], [3.966405, 3.440689, 8.494813], [5.552912, 1.29165, 7.8388], [3.973647, 6.246596, 7.108885], [5.547982, 4.171093, 6.288494], [3.964583, 2.008603, 5.788713], [0.828115, 3.588903, 15.539296], [7.112867, 8.171619, 16.817255], [8.68548, 5.810677, 17.122332], [7.074423, 3.701571, 18.064305], [8.678686, 8.6205, 18.886133], [7.094946, 6.487982, 19.422564], [8.673111, 4.38627, 20.125752], [7.088711, 6.006249, 0.42503], [8.679346, 3.904537, 1.128218], [7.094286, 1.772019, 1.664649], [8.658823, 6.690948, 2.486477], [7.10108, 4.581842, 3.42845], [8.697267, 2.2209, 3.733527], [5.581315, 6.803617, 5.011486], [8.717783, 8.383916, 14.762069], [7.132382, 6.221426, 14.262288], [8.726847, 4.145923, 13.441897], [7.137312, 9.100869, 12.711982], [8.719605, 6.95183, 12.055969], [7.135426, 4.84338, 11.342468], [8.720755, 2.723658, 10.603787], [7.136355, 7.668861, 9.946995], [8.719826, 5.549139, 9.208314], [7.135205, 3.440689, 8.494813], [8.721712, 1.29165, 7.8388], [7.142447, 6.246596, 7.108885], [8.716782, 4.171093, 6.288494], [7.133383, 2.008603, 5.788713]]}}, {"cell": "Σ5(210) tilt boundary with one As", "site": "interstitial, 10 neighbours at 2.48–3.16 Å and the next at 3.98", "energy_from_the_grain_eV": -2.464, "k_mesh": [4, 5, 2], "energy_eV": -878213.5919446095, "stress_GPa": [[0.2561, -0.0042, -0.2517], [-0.0042, 3.2417, -0.8454], [-0.2517, -0.8454, -3.4784]], "total_site_moment_bohr_magnetons": 0.0, "start_made_by": "relaxation in the learned potential PET-OMat", "start_angstrom": {"symbols": ["W", "W", "W", "W", "W", "W", "W", "W", "W", "W", "W", "W", "W", "W", "W", "W", "W", "W", "W", "W", "W", "W", "W", "W", "W", "W", "W", "W", "W", "W", "W", "W", "W", "W", "W", "W", "W", "W", "W", "W", "W", "W", "W", "W", "W", "W", "W", "W", "W", "W", "W", "W", "W", "W", "W", "W", "W", "W", "W", "W", "W", "W", "W", "W", "W", "W", "W", "W", "W", "W", "W", "W", "W", "W", "W", "W", "W", "W", "W", "W", "W", "W", "W", "W", "As"], "cell": [[9.5064, 0.0, 0.0], [0.0, 7.085652, 0.0], [0.0, 3.306638, 20.520443]], "positions": [[4.578208, 3.705014, 15.603636], [0.748978, 8.093835, 16.82931], [2.35767, 5.873271, 17.1335], [0.723716, 3.753258, 18.231853], [2.353495, 8.652159, 18.931498], [0.77208, 6.547681, 19.481287], [2.351484, 4.450063, 20.210664], [0.763892, 6.063432, 0.470023], [2.355128, 3.972426, 1.173484], [0.765443, 1.838462, 1.718969], [2.34361, 6.758346, 2.507541], [0.773926, 4.649321, 3.483151], [2.363924, 2.286597, 3.763338], [8.740358, 6.838131, 5.019373], [2.375281, 8.283855, 14.677682], [0.796313, 6.151366, 14.231719], [2.380425, 4.092305, 13.522823], [0.787702, 9.076074, 12.700701], [2.375446, 6.911876, 12.02697], [0.81369, 4.813055, 11.316211], [2.376742, 2.692766, 10.60461], [0.795781, 7.640206, 9.929897], [2.375833, 5.522357, 9.188635], [0.795313, 3.417631, 8.484756], [2.377403, 1.272031, 7.835574], [0.798798, 6.224253, 7.089349], [2.374628, 4.163814, 6.293715], [0.79274, 2.001313, 5.794158], [7.148262, 3.645499, 15.537469], [3.978871, 8.093835, 16.82931], [5.553954, 5.859502, 17.203658], [3.963505, 3.753258, 18.231853], [5.529319, 8.678334, 18.915931], [3.938177, 6.547681, 19.481287], [5.53537, 4.459502, 20.197597], [3.939077, 6.063432, 0.470023], [5.524448, 3.973681, 1.173023], [3.941548, 1.838462, 1.718969], [5.515985, 6.759657, 2.50487], [3.941415, 4.649321, 3.483151], [5.532435, 2.290819, 3.763132], [2.395062, 6.836003, 5.022858], [5.570561, 8.313981, 14.71851], [3.952944, 6.151366, 14.231719], [5.581929, 4.092443, 13.284414], [3.967105, 9.076074, 12.700701], [5.539031, 6.911407, 12.016446], [3.937977, 4.813055, 11.316211], [5.539879, 2.684681, 10.556226], [3.957704, 7.640206, 9.929897], [5.536726, 5.525289, 9.175522], [3.95558, 3.417631, 8.484756], [5.544712, 1.267103, 7.823471], [3.962053, 6.224253, 7.089349], [5.540955, 4.163467, 6.29028], [3.957822, 2.001313, 5.794158], [0.211917, 3.705014, 15.603636], [7.117124, 8.264901, 16.817772], [8.667787, 5.859502, 17.203658], [7.09681, 3.734353, 18.103764], [8.684071, 8.678334, 18.915931], [7.108328, 6.558977, 19.470959], [8.673999, 4.459502, 20.197597], [7.104684, 6.069397, 0.459305], [8.692209, 3.973681, 1.173023], [7.106695, 1.843185, 1.718555], [8.677636, 6.759657, 2.50487], [7.11087, 4.653605, 3.484533], [8.701813, 2.290819, 3.763132], [5.556167, 6.838131, 5.019373], [8.686402, 8.313981, 14.71851], [7.127828, 6.160846, 14.226604], [8.685322, 4.092443, 13.284414], [7.130603, 9.052918, 12.662084], [8.718262, 6.911407, 12.016446], [7.129033, 4.819676, 11.258529], [8.720006, 2.684681, 10.556226], [7.129942, 7.638859, 9.91281], [8.721341, 5.525289, 9.175522], [7.128646, 3.416277, 8.471691], [8.716495, 1.267103, 7.823471], [7.133625, 6.221499, 7.078835], [8.714702, 4.163467, 6.29028], [7.128481, 1.997988, 5.791161], [2.368295, 3.017663, 16.484363]]}, "relaxed_by_dft_angstrom": {"symbols": ["W", "W", "W", "W", "W", "W", "W", "W", "W", "W", "W", "W", "W", "W", "W", "W", "W", "W", "W", "W", "W", "W", "W", "W", "W", "W", "W", "W", "W", "W", "W", "W", "W", "W", "W", "W", "W", "W", "W", "W", "W", "W", "W", "W", "W", "W", "W", "W", "W", "W", "W", "W", "W", "W", "W", "W", "W", "W", "W", "W", "W", "W", "W", "W", "W", "W", "W", "W", "W", "W", "W", "W", "W", "W", "W", "W", "W", "W", "W", "W", "W", "W", "W", "W", "As"], "cell": [[9.5064, 0.0, 0.0], [0.0, 7.085652, 0.0], [0.0, 3.306638, 20.520443]], "positions": [[4.563323, 3.707638, 15.589113], [0.748507, 8.035356, 16.836022], [2.361459, 5.89144, 17.1247], [0.739982, 3.754285, 18.216838], [2.357313, 8.657963, 18.909351], [0.771319, 6.534332, 19.487703], [2.353742, 4.449033, 20.187701], [0.762088, 6.054065, 0.467862], [2.35373, 3.958791, 1.160718], [0.764281, 1.818834, 1.715239], [2.332595, 6.739379, 2.506485], [0.774026, 4.621912, 3.473745], [2.364688, 2.269367, 3.759293], [8.758854, 6.840387, 5.021604], [2.369343, 8.305422, 14.69975], [0.788351, 6.174385, 14.251647], [2.371894, 4.117792, 13.541686], [0.781766, 9.0851, 12.712893], [2.374392, 6.921037, 12.03997], [0.814079, 4.827055, 11.320967], [2.376182, 2.707128, 10.60996], [0.795187, 7.655169, 9.934986], [2.377001, 5.538387, 9.195529], [0.797189, 3.432511, 8.481991], [2.380977, 1.288138, 7.84041], [0.805317, 6.240487, 7.097865], [2.378334, 4.172125, 6.291895], [0.799132, 2.008949, 5.797082], [7.125674, 3.626144, 15.500429], [3.977497, 8.033828, 16.836453], [5.555389, 5.848473, 17.211321], [3.976267, 3.754925, 18.223327], [5.528025, 8.676926, 18.909624], [3.940706, 6.534643, 19.488933], [5.537189, 4.451667, 20.194472], [3.939276, 6.054051, 0.470079], [5.523623, 3.961425, 1.169652], [3.940216, 1.818351, 1.716052], [5.511695, 6.733159, 2.516487], [3.942899, 4.621739, 3.473114], [5.533594, 2.270153, 3.758362], [2.411618, 6.834103, 5.020535], [5.564032, 8.361164, 14.723665], [3.955843, 6.171514, 14.253164], [5.568058, 4.113952, 13.273967], [3.963261, 9.08472, 12.712677], [5.538937, 6.923524, 12.023428], [3.93744, 4.82709, 11.321315], [5.540053, 2.694359, 10.559164], [3.959222, 7.655281, 9.935289], [5.537208, 5.538418, 9.179884], [3.959085, 3.432544, 8.482403], [5.546833, 1.280267, 7.827116], [3.967361, 6.240698, 7.100313], [5.541922, 4.169851, 6.290032], [3.961309, 2.010479, 5.797635], [0.182836, 3.713965, 15.576769], [7.116012, 8.212756, 16.825027], [8.671203, 5.84761, 17.210112], [7.105865, 3.711533, 18.080611], [8.692614, 8.678612, 18.90949], [7.109966, 6.546888, 19.470823], [8.678496, 4.451446, 20.190203], [7.10421, 6.05477, 0.456427], [8.691158, 3.961768, 1.168695], [7.106333, 1.823647, 1.713645], [8.663578, 6.734498, 2.512726], [7.111457, 4.621971, 3.46836], [8.703939, 2.270718, 3.758046], [5.558461, 6.84133, 5.02454], [8.680351, 8.363924, 14.724941], [7.124548, 6.181247, 14.235495], [8.682191, 4.114992, 13.269333], [7.125376, 9.056754, 12.663819], [8.715715, 6.924168, 12.023717], [7.12797, 4.828051, 11.261525], [8.71896, 2.694437, 10.558665], [7.130643, 7.647895, 9.912384], [8.723325, 5.53858, 9.179699], [7.13149, 3.430182, 8.468653], [8.721659, 1.28009, 7.82673], [7.140073, 6.233694, 7.079713], [8.721764, 4.169485, 6.289678], [7.133437, 2.007268, 5.7952], [2.366592, 2.977115, 16.489347]]}}, {"cell": "Σ5(210) tilt boundary with one As", "site": "in place of one W, 0.2 Å from site 1, 12 neighbours at 2.59–3.53 Å and the next at 3.99", "energy_from_the_grain_eV": -2.336, "k_mesh": [4, 5, 2], "energy_eV": -867816.2676883137, "stress_GPa": [[3.4117, 0.0608, -0.311], [0.0608, 5.2283, -0.919], [-0.311, -0.919, -0.2388]], "total_site_moment_bohr_magnetons": 0.0, "start_made_by": "relaxation in the learned potential PET-OMat", "start_angstrom": {"symbols": ["W", "W", "W", "W", "W", "W", "W", "W", "W", "W", "W", "W", "W", "W", "W", "W", "W", "W", "W", "W", "W", "W", "W", "W", "W", "W", "W", "W", "As", "W", "W", "W", "W", "W", "W", "W", "W", "W", "W", "W", "W", "W", "W", "W", "W", "W", "W", "W", "W", "W", "W", "W", "W", "W", "W", "W", "W", "W", "W", "W", "W", "W", "W", "W", "W", "W", "W", "W", "W", "W", "W", "W", "W", "W", "W", "W", "W", "W", "W", "W", "W", "W", "W", "W"], "cell": [[9.5064, 0.0, 0.0], [0.0, 7.085652, 0.0], [0.0, 3.306638, 20.520443]], "positions": [[3.81571, 3.584002, 15.544223], [0.767269, 8.206138, 16.815021], [2.358793, 5.838568, 17.13242], [0.744863, 3.747012, 18.070953], [2.354618, 8.667977, 18.880693], [0.769037, 6.533816, 19.422233], [2.352607, 4.43216, 20.12793], [0.767729, 6.048602, 0.421803], [2.356251, 3.946071, 1.132137], [0.772459, 1.813381, 1.670734], [2.344733, 6.729948, 2.485176], [0.774695, 4.621834, 3.436827], [2.365047, 2.253029, 3.738923], [8.729557, 6.810172, 5.01565], [2.376404, 8.31739, 14.749932], [0.771724, 6.182717, 14.289085], [2.381548, 4.106299, 13.399198], [0.792468, 9.065791, 12.709326], [2.376569, 6.908449, 12.059902], [0.787372, 4.809323, 11.348816], [2.377865, 2.685593, 10.604258], [0.793523, 7.633082, 9.948627], [2.376956, 5.518363, 9.209235], [0.791758, 3.412779, 8.502547], [2.378526, 1.264303, 7.841643], [0.79596, 6.220588, 7.105639], [2.375751, 4.154354, 6.301292], [0.79132, 1.993065, 5.791994], [7.149385, 3.511563, 15.573542], [3.962824, 8.206138, 16.815021], [5.515706, 5.884189, 17.144004], [3.944603, 3.747012, 18.070953], [5.525374, 8.668637, 18.881039], [3.943464, 6.533816, 19.422233], [5.529049, 4.428164, 20.128824], [3.937484, 6.048602, 0.421803], [5.524427, 3.945087, 1.132208], [3.936776, 1.813381, 1.670734], [5.5116, 6.730545, 2.485223], [3.94289, 4.621834, 3.436827], [5.532129, 2.253195, 3.740636], [2.396185, 6.811994, 5.014263], [5.542957, 8.36941, 14.743237], [3.979777, 6.182717, 14.289085], [5.561364, 4.09635, 13.505533], [3.964583, 9.065791, 12.709326], [5.543997, 6.901349, 12.064703], [3.96654, 4.809323, 11.348816], [5.544198, 2.691166, 10.61239], [3.962206, 7.633082, 9.948627], [5.548784, 5.517764, 9.218273], [3.961379, 3.412779, 8.502547], [5.547874, 1.265091, 7.845071], [3.967135, 6.220588, 7.105639], [5.545446, 4.154898, 6.303946], [3.961488, 1.993065, 5.791994], [0.976659, 3.584002, 15.544223], [7.118247, 8.163701, 16.802873], [8.70828, 5.884189, 17.144004], [7.097933, 3.738839, 18.09998], [8.690262, 8.668637, 18.881039], [7.109451, 6.539354, 19.436195], [8.682565, 4.428164, 20.128824], [7.105807, 6.051267, 0.428095], [8.694474, 3.945087, 1.132208], [7.107818, 1.81299, 1.675127], [8.684266, 6.730545, 2.485223], [7.111993, 4.618255, 3.436517], [8.704364, 2.253195, 3.740636], [5.569212, 6.810172, 5.01565], [8.716251, 8.36941, 14.743237], [7.128951, 6.20312, 14.257376], [8.708131, 4.09635, 13.505533], [7.131726, 9.046873, 12.695937], [8.715541, 6.901349, 12.064703], [7.130156, 4.793953, 11.366669], [8.717931, 2.691166, 10.61239], [7.131065, 7.63361, 9.959225], [8.711528, 5.517764, 9.218273], [7.129769, 3.41093, 8.50567], [8.715577, 1.265091, 7.845071], [7.134748, 6.221826, 7.111645], [8.712456, 4.154898, 6.303946], [7.129604, 1.994361, 5.791762]]}, "relaxed_by_dft_angstrom": {"symbols": ["W", "W", "W", "W", "W", "W", "W", "W", "W", "W", "W", "W", "W", "W", "W", "W", "W", "W", "W", "W", "W", "W", "W", "W", "W", "W", "W", "W", "As", "W", "W", "W", "W", "W", "W", "W", "W", "W", "W", "W", "W", "W", "W", "W", "W", "W", "W", "W", "W", "W", "W", "W", "W", "W", "W", "W", "W", "W", "W", "W", "W", "W", "W", "W", "W", "W", "W", "W", "W", "W", "W", "W", "W", "W", "W", "W", "W", "W", "W", "W", "W", "W", "W", "W"], "cell": [[9.5064, 0.0, 0.0], [0.0, 7.085652, 0.0], [0.0, 3.306638, 20.520443]], "positions": [[4.01432, 3.584522, 15.515116], [0.731172, 8.165689, 16.82292], [2.296864, 5.866313, 17.149521], [0.658813, 3.757691, 18.114598], [2.262777, 8.682111, 18.88506], [0.673822, 6.547958, 19.445678], [2.246849, 4.446923, 20.146437], [0.654612, 6.054274, 0.437056], [2.264476, 3.959724, 1.135139], [0.673778, 1.818437, 1.67781], [2.182303, 6.736819, 2.499284], [0.715924, 4.604332, 3.445517], [2.339631, 2.259455, 3.73804], [8.897984, 6.795323, 4.997252], [2.420487, 8.317653, 14.739587], [0.810167, 6.156001, 14.311466], [2.445882, 4.098105, 13.394659], [0.84968, 9.061777, 12.720518], [2.426414, 6.904478, 12.052645], [0.844277, 4.807268, 11.350853], [2.434166, 2.683181, 10.599497], [0.852671, 7.633712, 9.952513], [2.430022, 5.516482, 9.209161], [0.848405, 3.415002, 8.500963], [2.442064, 1.262766, 7.84151], [0.8758, 6.225212, 7.116338], [2.418777, 4.156353, 6.299428], [0.838744, 1.986089, 5.79748], [7.17516, 3.392873, 15.500729], [3.92254, 8.222202, 16.820421], [5.427654, 5.914805, 17.16684], [3.762536, 3.758701, 18.051038], [5.445414, 8.713263, 18.873243], [3.85327, 6.551626, 19.42472], [5.425669, 4.450314, 20.110898], [3.825538, 6.063308, 0.423369], [5.432653, 3.962555, 1.126329], [3.845326, 1.821717, 1.668339], [5.349231, 6.741448, 2.491309], [3.88467, 4.611207, 3.433929], [5.509855, 2.260083, 3.739116], [2.545308, 6.802155, 5.000336], [5.558283, 8.347111, 14.736702], [4.003244, 6.172626, 14.284218], [5.624347, 4.0908, 13.432054], [4.011552, 9.053126, 12.696252], [5.59986, 6.891358, 12.061185], [4.016595, 4.806116, 11.339723], [5.606237, 2.682264, 10.601404], [4.020451, 7.62983, 9.941987], [5.606571, 5.516223, 9.213071], [4.018549, 3.414815, 8.497152], [5.613016, 1.263627, 7.841666], [4.045472, 6.221901, 7.106985], [5.592115, 4.159676, 6.297212], [4.009323, 1.983882, 5.795108], [1.189278, 3.555108, 15.615931], [7.08678, 8.101427, 16.818914], [8.643606, 5.891242, 17.150931], [7.006834, 3.758226, 18.063135], [8.608294, 8.698209, 18.872164], [7.017145, 6.556511, 19.439024], [8.570456, 4.446746, 20.11967], [6.993085, 6.067836, 0.427182], [8.598599, 3.958239, 1.128327], [7.011884, 1.822042, 1.670753], [8.514259, 6.739894, 2.494591], [7.052293, 4.607753, 3.436117], [8.674594, 2.265177, 3.742581], [5.720472, 6.797093, 4.997676], [8.751938, 8.389527, 14.756439], [7.169122, 6.194511, 14.265834], [8.775664, 4.087736, 13.538602], [7.181309, 9.042974, 12.702357], [8.767147, 6.888672, 12.085285], [7.192058, 4.794121, 11.360699], [8.777733, 2.686217, 10.621288], [7.192035, 7.63012, 9.959278], [8.769602, 5.517722, 9.221943], [7.189116, 3.412271, 8.501687], [8.780912, 1.267654, 7.84675], [7.215473, 6.225343, 7.114201], [8.756939, 4.163761, 6.295031], [7.177552, 1.982038, 5.796976]]}}, {"cell": "Σ5(210) tilt boundary with one As", "site": "in place of one W, 0.2 Å from site 4, 12 neighbours at 2.55–3.31 Å and the next at 4.05", "energy_from_the_grain_eV": -2.152, "k_mesh": [4, 5, 2], "energy_eV": -867816.0826586087, "stress_GPa": [[3.4912, -0.0696, -0.3989], [-0.0696, 4.6492, 1.264], [-0.3989, 1.264, -0.8368]], "total_site_moment_bohr_magnetons": 0.0, "start_made_by": "relaxation in the learned potential PET-OMat", "start_angstrom": {"symbols": ["W", "W", "W", "As", "W", "W", "W", "W", "W", "W", "W", "W", "W", "W", "W", "W", "W", "W", "W", "W", "W", "W", "W", "W", "W", "W", "W", "W", "W", "W", "W", "W", "W", "W", "W", "W", "W", "W", "W", "W", "W", "W", "W", "W", "W", "W", "W", "W", "W", "W", "W", "W", "W", "W", "W", "W", "W", "W", "W", "W", "W", "W", "W", "W", "W", "W", "W", "W", "W", "W", "W", "W", "W", "W", "W", "W", "W", "W", "W", "W", "W", "W", "W", "W"], "cell": [[9.5064, 0.0, 0.0], [0.0, 7.085652, 0.0], [0.0, 3.306638, 20.520443]], "positions": [[3.985453, 3.615005, 15.576623], [0.780647, 8.046529, 16.856127], [2.396068, 5.752596, 16.534991], [0.760333, 3.588518, 18.069831], [2.359899, 8.517711, 18.929252], [0.771851, 6.403734, 19.449416], [2.330321, 4.272233, 20.115766], [0.768207, 5.883694, 0.478112], [2.357141, 3.799666, 1.143168], [0.770218, 1.670312, 1.677605], [2.353653, 6.613564, 2.508764], [0.774393, 4.526332, 3.440293], [2.361039, 2.168054, 3.746399], [8.736104, 6.796844, 5.02722], [2.374073, 8.490883, 14.796038], [0.791351, 6.34202, 14.226759], [2.377161, 4.250435, 13.497057], [0.794126, 9.201017, 12.737021], [2.378604, 7.051614, 12.062928], [0.792556, 4.929934, 11.368213], [2.377426, 2.810221, 10.627991], [0.793465, 7.750055, 9.959107], [2.376554, 5.617468, 9.228976], [0.792169, 3.505339, 8.50979], [2.378431, 1.349119, 7.859548], [0.797148, 6.296842, 7.130841], [2.376252, 4.206211, 6.293737], [0.792004, 2.039661, 5.812952], [7.144516, 3.615005, 15.576623], [3.939416, 8.10978, 16.835848], [5.527593, 5.720855, 17.212032], [3.983472, 3.599356, 18.122781], [5.523418, 8.51525, 18.908632], [3.920266, 6.377543, 19.415083], [5.521407, 4.287055, 20.16553], [3.936982, 5.904904, 0.450182], [5.525051, 3.810195, 1.136334], [3.936868, 1.686469, 1.677076], [5.513533, 6.613742, 2.500714], [3.943334, 4.519129, 3.452244], [5.533847, 2.167693, 3.750723], [2.393866, 6.796844, 5.02722], [5.545204, 8.475219, 14.791636], [3.960276, 6.325924, 14.251616], [5.550348, 4.248846, 13.476536], [3.960858, 9.197299, 12.73374], [5.545369, 7.050206, 12.060474], [3.96153, 4.928945, 11.361357], [5.546665, 2.809417, 10.625231], [3.963284, 7.749549, 9.961279], [5.545756, 5.615704, 9.228912], [3.960651, 3.504121, 8.508005], [5.547326, 1.348743, 7.85808], [3.965817, 6.298287, 7.130891], [5.544551, 4.206831, 6.291808], [3.960457, 2.038818, 5.810129], [0.811785, 3.597544, 15.551094], [7.128278, 8.10978, 16.835848], [8.659117, 5.752596, 16.534991], [7.043593, 3.599356, 18.122781], [8.686936, 8.517711, 18.929252], [7.129835, 6.377543, 19.415083], [8.712493, 4.272233, 20.115766], [7.105831, 5.904904, 0.450182], [8.69296, 3.799666, 1.143168], [7.109967, 1.686469, 1.677076], [8.673412, 6.613564, 2.508764], [7.111851, 4.519129, 3.452244], [8.706654, 2.168054, 3.746399], [5.564985, 6.796664, 5.023529], [8.716334, 8.490883, 14.796038], [7.128825, 6.325924, 14.251616], [8.723535, 4.250435, 13.497057], [7.133793, 9.197299, 12.73374], [8.712133, 7.051614, 12.062928], [7.129981, 4.928945, 11.361357], [8.715903, 2.810221, 10.627991], [7.130045, 7.749549, 9.961279], [8.714957, 5.617468, 9.228976], [7.130086, 3.504121, 8.508005], [8.71622, 1.349119, 7.859548], [7.134878, 6.298287, 7.130891], [8.71285, 4.206211, 6.293737], [7.12995, 2.038818, 5.810129]]}, "relaxed_by_dft_angstrom": {"symbols": ["W", "W", "W", "As", "W", "W", "W", "W", "W", "W", "W", "W", "W", "W", "W", "W", "W", "W", "W", "W", "W", "W", "W", "W", "W", "W", "W", "W", "W", "W", "W", "W", "W", "W", "W", "W", "W", "W", "W", "W", "W", "W", "W", "W", "W", "W", "W", "W", "W", "W", "W", "W", "W", "W", "W", "W", "W", "W", "W", "W", "W", "W", "W", "W", "W", "W", "W", "W", "W", "W", "W", "W", "W", "W", "W", "W", "W", "W", "W", "W", "W", "W", "W", "W"], "cell": [[9.5064, 0.0, 0.0], [0.0, 7.085652, 0.0], [0.0, 3.306638, 20.520443]], "positions": [[4.059637, 3.620209, 15.567888], [0.773648, 7.943657, 16.872699], [2.43979, 5.717552, 16.418592], [0.754076, 3.512167, 18.103527], [2.33026, 8.485597, 18.942368], [0.726678, 6.395323, 19.503582], [2.283561, 4.266347, 20.142387], [0.713028, 5.883692, 0.475235], [2.308152, 3.77815, 1.159229], [0.717791, 1.647277, 1.700791], [2.259864, 6.595217, 2.510766], [0.741298, 4.501673, 3.430029], [2.344037, 2.164049, 3.758054], [8.832999, 6.807721, 5.01117], [2.381196, 8.547176, 14.800587], [0.806514, 6.373172, 14.225635], [2.390948, 4.266384, 13.488599], [0.815349, 9.211194, 12.733297], [2.399704, 7.066433, 12.066448], [0.819608, 4.946879, 11.362656], [2.403765, 2.824105, 10.625365], [0.822343, 7.765211, 9.955484], [2.403928, 5.632938, 9.224226], [0.821066, 3.520514, 8.506756], [2.411462, 1.364274, 7.860172], [0.846831, 6.312475, 7.130624], [2.39909, 4.221221, 6.290774], [0.81626, 2.05519, 5.814579], [7.138303, 3.621776, 15.532864], [3.923081, 8.110887, 16.853038], [5.495976, 5.700782, 17.23425], [3.897867, 3.575992, 18.140292], [5.476196, 8.499235, 18.927059], [3.88518, 6.364015, 19.436886], [5.465628, 4.271272, 20.170299], [3.885082, 5.88963, 0.472255], [5.479562, 3.794401, 1.15181], [3.891995, 1.668386, 1.698917], [5.428471, 6.599837, 2.51831], [3.913078, 4.492329, 3.466418], [5.520181, 2.169195, 3.758536], [2.503136, 6.80218, 5.01908], [5.559886, 8.508089, 14.80077], [3.970486, 6.362766, 14.25494], [5.569784, 4.266566, 13.450351], [3.982703, 9.207327, 12.732562], [5.569299, 7.063386, 12.060681], [3.986951, 4.946843, 11.359065], [5.573399, 2.822289, 10.622493], [3.992362, 7.763399, 9.960229], [5.573782, 5.62892, 9.221778], [3.989097, 3.520078, 8.504766], [5.581784, 1.362667, 7.860099], [4.014939, 6.314045, 7.137133], [5.566892, 4.217975, 6.287398], [3.988121, 2.050162, 5.813277], [0.816337, 3.582462, 15.552847], [7.123331, 8.079649, 16.85406], [8.641507, 5.720037, 16.443755], [6.955249, 3.557989, 18.096595], [8.645885, 8.49633, 18.924475], [7.083835, 6.350862, 19.417032], [8.655529, 4.261299, 20.09186], [7.04795, 5.891331, 0.453787], [8.644991, 3.778099, 1.143519], [7.061902, 1.664564, 1.684301], [8.591613, 6.596999, 2.499044], [7.07878, 4.495973, 3.448902], [8.68313, 2.169902, 3.753181], [5.666162, 6.798314, 5.02552], [8.735599, 8.543038, 14.806095], [7.151066, 6.360456, 14.250234], [8.750181, 4.268331, 13.48236], [7.154562, 9.204477, 12.727449], [8.741271, 7.067414, 12.065097], [7.156271, 4.946931, 11.357159], [8.743981, 2.824883, 10.624643], [7.158907, 7.76199, 9.958522], [8.74392, 5.633832, 9.223047], [7.159012, 3.520135, 8.504043], [8.750902, 1.364876, 7.860519], [7.186223, 6.314199, 7.135621], [8.735075, 4.225274, 6.291885], [7.156216, 2.051578, 5.812083]]}}], "run_times": ["r²SCAN equation of state in the DFT code (1 atoms): 12 s on 16 vCPUs (Intel Xeon).", "vibrations with the learned potential PET-OMat (128 atoms): 84 s on 16 vCPUs (AMD EPYC).", "search for sites, and vibrations, with the learned potential PET-OMat, 4 runs (84 to 128 atoms): 123 to 255 s each on 16 vCPUs (AMD EPYC, Intel Xeon).", "r²SCAN relaxation, 10 runs (84 to 128 atoms): 60 to 2,482 s each on 16 vCPUs (AMD EPYC, Intel Xeon).", "search for the boundary's structure with the learned potential PET-OMat, 3 runs (84 to 108 atoms): 39 to 58 s each on 16 vCPUs (AMD EPYC, Intel Xeon).", "r²SCAN relaxation, 3 runs (96 to 97 atoms): 114 to 201 s each on 60 vCPUs (AMD EPYC)."]}